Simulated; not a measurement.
{"material": "Os in Au at 900 K", "family": "solutes at the grain boundaries of liners, plugs and other chip metals", "design": {"metal": "Au", "solute": "Os", "kelvin": 900}, "subject": "A solute's segregation to high-angle grain boundaries of a metal", "method": "The DFT code: r²SCAN with PAW at 420 eV and Gaussian smearing of 0.2 eV, extrapolated to none, with spin where the host is Co, and a starting spin on solutes that may keep one. One solute lies in a crystal of 96 to 128 atoms, or at one of three high-angle boundaries in a periodic bicrystal of 80 to 112. The learned potential PET-OMat (or PET-MAD, for Ti, and for O and F in Co, Mo and W) picks up to four sites at each, and DFT relaxes them. The boundaries' widths, the harmonic vibrations and the thermal expansion come from such a potential. White and Coghlan's isotherm combines the sites. Each energy is corrected, from DFT's stress, for the strain that the cell would release if the grain could swell or the boundary widen. The boundary's stiffness is the potential's.", "check_against_measurements": {"summary": "No usable free energy of one solute was found measured in any of these metals, so the checks are on others. On fourteen pairs in Cu, Ni, Al, Pt and Nb, the change between two solutes was 0.28 eV off, against 0.46 for predicting no change, and on ten in Fe it was 0.55 against 0.35, mostly since P and S were 1.1 and 0.7 eV too strong, with nearly every large change in the right direction. The measured values were about 0.6 of ours, so the error grows with the strength. Four pairs in hcp metals were checked, which is too few for a verdict. Ca and Y in Mg (−0.37 and −0.25 eV) were near the −0.32 and −0.27 that we derived from single boundaries' profiles (Mouhib 2024, whose own value from the peak is about −0.16, and Robson 2016). Co and Cr in Zr were too strong by 1.2 and 0.5 eV, against tracer diffusion's −0.07 and 0 (Corvalán Moya 2007), and the cause is unchecked. In an as-grown Ru film, which needn't be at equilibrium, one impurity that segregates in our calculation wasn't enriched at the boundaries (Wang and co-workers). Nothing checks the deepest site or the added volume, and the clean boundaries' energies, which the reports print, failed a check against hot metals, by threefold in W and Mo.", "properties": {"free energy of segregation to the boundaries": {"bar": "unchecked", "least_change_taken_as_resolved": "0.7 eV"}}, "failed": {"a clean boundary's energy": "an error in a change of 0.60 in the logarithm, against a bar of 0.30 and 0.50 for predicting no change"}}, "limits": "Three ordered boundaries stand for a polycrystal's. The sites fill independently, so solutes neither attract nor repel one another, beyond their own images 5 to 10 Å away. Whether the solute would dissolve or precipitate isn't tested. A site is set aside if the boundary rebuilds around it and stays so without the solute. In the small cell one grain can slide about 1 Å towards a solute. Such sites are kept, and their number is rough. A solute with no preference comes out near −0.05 eV, since the sites that are counted can make several monolayers. The boundaries in Ti, hcp Co and Au include twins or other boundaries of low energy, since some that are more general rebuild in the potential. r²SCAN in the DFT code gives hcp Co a fault of −75 mJ/m², against a measured 27 (Korner 1983), and magnetises Pd, which is held nonmagnetic here. The causes are unchecked. A solute with spin starts from one state in each cell, and no lower one is sought. In test cells of non-magnetic metals, of which only Cu's had a grain boundary, other starts lowered none by more than 0.13 eV, except Co in Au (0.7 eV). At the twist boundaries of Ti and hcp Co, the k-mesh lacks some of the cell's symmetry along its long axis, which the DFT code may warn of. The effect wasn't measured.", "values": [{"property": "volume that one dissolved atom adds", "value": -3.233, "unit": "Å³"}, {"property": "free energy of segregation to the boundaries", "value": -0.202, "unit": "eV"}, {"property": "segregation energy at the deepest site that was calculated", "value": -0.051, "unit": "eV"}], "free_energy_of_segregation_eV_by_kelvin": {"400": -0.079, "500": -0.099, "600": -0.122, "700": -0.146, "800": -0.173, "900": -0.202}, "report": "Au is fcc here, with a = 4.124 Å and a bulk modulus of 153 GPa.\nIn the grain, Os (in place of one Au, 12 neighbours at 2.87 Å and the next at 4.16, +1.0 µB) changes the volume by -3.23 Å³, or -18% of one Au atom's. The learned potential PET-OMat relaxed that cell, and r²SCAN's forces on it were too small to ask for a further step.\nThe energy to move one Os from the grain to each site, without vibrations, so that a negative one attracts it. The learned potential PET-OMat picked and first relaxed these sites, and r²SCAN in the DFT code relaxed them further wherever its forces asked for that. A site's number names a place in that clean boundary, and is the same for every solute in this metal. Its count can take in other sites that are nearly alike.\n  Σ9(221) tilt, clean 0.28 J/m² at 0 K:\n    +0.03 eV, counted as 7.8 sites/nm² (in place of one Au, 0.0 Å from site 9, with like sites only 2.92 Å apart, 12 neighbours at 2.80–2.89 Å and the next at 4.09, +1.2 µB)\n    +0.08 eV, counted as 3.9 sites/nm² (in place of one Au, 0.0 Å from site 8, with like sites only 2.91 Å apart, 12 neighbours at 2.85–3.00 Å and the next at 4.06, +1.3 µB)\n    +0.19 eV, counted as 3.9 sites/nm² (in place of one Au, 0.0 Å from site 10, with like sites only 2.92 Å apart, 12 neighbours at 2.83–2.92 Å and the next at 4.12, +1.4 µB)\n  Σ11(113) tilt, clean 0.12 J/m² at 0 K:\n    +0.01 eV, counted as 21.3 sites/nm² (in place of one Au, 0.0 Å from site 2, with like sites only 2.92 Å apart, 12 neighbours at 2.82–2.94 Å and the next at 4.13, +1.2 µB)\n    +0.13 eV, counted as 14.2 sites/nm² (in place of one Au, 0.0 Å from site 1, with like sites only 2.75 Å apart, 11 neighbours at 2.70–2.92 Å and the next at 4.05, +1.4 µB)\n    +0.21 eV, counted as 7.1 sites/nm² (in place of one Au, 0.0 Å from site 3, with like sites only 2.92 Å apart, 12 neighbours at 2.87–2.94 Å and the next at 4.17, +1.4 µB)\n  Σ5(100) twist, clean 0.32 J/m² at 0 K:\n    -0.05 eV, counted as 4.7 sites/nm² (in place of one Au, 0.0 Å from site 3, 12 neighbours at 2.81–3.03 Å and the next at 4.09, +1.0 µB)\n    -0.02 eV, counted as 18.8 sites/nm² (in place of one Au, 0.0 Å from site 5, 12 neighbours at 2.83–2.88 Å and the next at 4.14, +1.1 µB)\n    +0.09 eV, counted as 18.8 sites/nm² (in place of one Au, 0.2 Å from site 1, with like sites only 2.70 Å apart, 10 neighbours at 2.64–2.90 Å and the next at 3.93, +1.2 µB)\n    +0.52 eV, counted as 2.4 sites/nm² (interstitial, with the grains slid, 11 neighbours at 2.65–2.97 Å and the next at 4.03)\n    Sites set aside, since the metal stayed rebuilt in the potential once the solute was gone: 1.\nTo the three boundaries together, at 900 K and a quarter of a monolayer, the free energy of segregation is -0.20 eV. It would be -0.05 without the vibrations and thermal expansion, which are the learned potential's, on the structures that it relaxed.", "cells": [{"cell": "clean grain", "dft_version": "0.2.0", "k_mesh": [6, 6, 6], "energy_eV": -1421658.4147126144, "stress_GPa": [[-0.0061, 0.0, 0.0], [0.0, -0.0061, 0.0], [0.0, 0.0, -0.0061]], "total_site_moment_bohr_magnetons": 0.0, "start_made_by": "the ideal lattice", "start_angstrom": {"symbols": ["Au", "Au", "Au", "Au", "Au", "Au", "Au", "Au", "Au", "Au", "Au", "Au", "Au", "Au", "Au", "Au", "Au", "Au", "Au", "Au", "Au", "Au", "Au", "Au", "Au", "Au", "Au", "Au", "Au", "Au", "Au", "Au", "Au", "Au", "Au", "Au", "Au", "Au", "Au", "Au", "Au", "Au", "Au", "Au", "Au", "Au", "Au", "Au", "Au", "Au", "Au", "Au", "Au", "Au", "Au", "Au", "Au", "Au", "Au", "Au", "Au", "Au", "Au", "Au", "Au", "Au", "Au", "Au", "Au", "Au", "Au", "Au", "Au", "Au", "Au", "Au", "Au", "Au", "Au", "Au", "Au", "Au", "Au", "Au", "Au", "Au", "Au", "Au", "Au", "Au", "Au", "Au", "Au", "Au", "Au", "Au", "Au", "Au", "Au", "Au", "Au", "Au", "Au", "Au", "Au", "Au", "Au", "Au"], "cell": [[12.3729, 0.0, 0.0], [0.0, 12.3729, 0.0], [0.0, 0.0, 12.3729]], "positions": [[0.0, 0.0, 0.0], [0.0, 2.06215, 2.06215], [2.06215, 0.0, 2.06215], [2.06215, 2.06215, 0.0], [0.0, 0.0, 4.1243], [0.0, 2.06215, 6.18645], [2.06215, 0.0, 6.18645], [2.06215, 2.06215, 4.1243], [0.0, 0.0, 8.2486], [0.0, 2.06215, 10.31075], [2.06215, 0.0, 10.31075], [2.06215, 2.06215, 8.2486], [0.0, 4.1243, 0.0], [0.0, 6.18645, 2.06215], [2.06215, 4.1243, 2.06215], [2.06215, 6.18645, 0.0], [0.0, 4.1243, 4.1243], [0.0, 6.18645, 6.18645], [2.06215, 4.1243, 6.18645], [2.06215, 6.18645, 4.1243], [0.0, 4.1243, 8.2486], [0.0, 6.18645, 10.31075], [2.06215, 4.1243, 10.31075], [2.06215, 6.18645, 8.2486], [0.0, 8.2486, 0.0], [0.0, 10.31075, 2.06215], [2.06215, 8.2486, 2.06215], [2.06215, 10.31075, 0.0], [0.0, 8.2486, 4.1243], [0.0, 10.31075, 6.18645], [2.06215, 8.2486, 6.18645], [2.06215, 10.31075, 4.1243], [0.0, 8.2486, 8.2486], [0.0, 10.31075, 10.31075], [2.06215, 8.2486, 10.31075], [2.06215, 10.31075, 8.2486], [4.1243, 0.0, 0.0], [4.1243, 2.06215, 2.06215], [6.18645, 0.0, 2.06215], [6.18645, 2.06215, 0.0], [4.1243, 0.0, 4.1243], [4.1243, 2.06215, 6.18645], [6.18645, 0.0, 6.18645], [6.18645, 2.06215, 4.1243], [4.1243, 0.0, 8.2486], [4.1243, 2.06215, 10.31075], [6.18645, 0.0, 10.31075], [6.18645, 2.06215, 8.2486], [4.1243, 4.1243, 0.0], [4.1243, 6.18645, 2.06215], [6.18645, 4.1243, 2.06215], [6.18645, 6.18645, 0.0], [4.1243, 4.1243, 4.1243], [4.1243, 6.18645, 6.18645], [6.18645, 4.1243, 6.18645], [6.18645, 6.18645, 4.1243], [4.1243, 4.1243, 8.2486], [4.1243, 6.18645, 10.31075], [6.18645, 4.1243, 10.31075], [6.18645, 6.18645, 8.2486], [4.1243, 8.2486, 0.0], [4.1243, 10.31075, 2.06215], [6.18645, 8.2486, 2.06215], [6.18645, 10.31075, 0.0], [4.1243, 8.2486, 4.1243], [4.1243, 10.31075, 6.18645], [6.18645, 8.2486, 6.18645], [6.18645, 10.31075, 4.1243], [4.1243, 8.2486, 8.2486], [4.1243, 10.31075, 10.31075], [6.18645, 8.2486, 10.31075], [6.18645, 10.31075, 8.2486], [8.2486, 0.0, 0.0], [8.2486, 2.06215, 2.06215], [10.31075, 0.0, 2.06215], [10.31075, 2.06215, 0.0], [8.2486, 0.0, 4.1243], [8.2486, 2.06215, 6.18645], [10.31075, 0.0, 6.18645], [10.31075, 2.06215, 4.1243], [8.2486, 0.0, 8.2486], [8.2486, 2.06215, 10.31075], [10.31075, 0.0, 10.31075], [10.31075, 2.06215, 8.2486], [8.2486, 4.1243, 0.0], [8.2486, 6.18645, 2.06215], [10.31075, 4.1243, 2.06215], [10.31075, 6.18645, 0.0], [8.2486, 4.1243, 4.1243], [8.2486, 6.18645, 6.18645], [10.31075, 4.1243, 6.18645], [10.31075, 6.18645, 4.1243], [8.2486, 4.1243, 8.2486], [8.2486, 6.18645, 10.31075], [10.31075, 4.1243, 10.31075], [10.31075, 6.18645, 8.2486], [8.2486, 8.2486, 0.0], [8.2486, 10.31075, 2.06215], [10.31075, 8.2486, 2.06215], [10.31075, 10.31075, 0.0], [8.2486, 8.2486, 4.1243], [8.2486, 10.31075, 6.18645], [10.31075, 8.2486, 6.18645], [10.31075, 10.31075, 4.1243], [8.2486, 8.2486, 8.2486], [8.2486, 10.31075, 10.31075], [10.31075, 8.2486, 10.31075], [10.31075, 10.31075, 8.2486]]}, "relaxed_by_dft_angstrom": {"symbols": ["Au", "Au", "Au", "Au", "Au", "Au", "Au", "Au", "Au", "Au", "Au", "Au", "Au", "Au", "Au", "Au", "Au", "Au", "Au", "Au", "Au", "Au", "Au", "Au", "Au", "Au", "Au", "Au", "Au", "Au", "Au", "Au", "Au", "Au", "Au", "Au", "Au", "Au", "Au", "Au", "Au", "Au", "Au", "Au", "Au", "Au", "Au", "Au", "Au", "Au", "Au", "Au", "Au", "Au", "Au", "Au", "Au", "Au", "Au", "Au", "Au", "Au", "Au", "Au", "Au", "Au", "Au", "Au", "Au", "Au", "Au", "Au", "Au", "Au", "Au", "Au", "Au", "Au", "Au", "Au", "Au", "Au", "Au", "Au", "Au", "Au", "Au", "Au", "Au", "Au", "Au", "Au", "Au", "Au", "Au", "Au", "Au", "Au", "Au", "Au", "Au", "Au", "Au", "Au", "Au", "Au", "Au", "Au"], "cell": [[12.3729, 0.0, 0.0], [0.0, 12.3729, 0.0], [0.0, 0.0, 12.3729]], "positions": [[0.0, 0.0, 0.0], [0.0, 2.06215, 2.06215], [2.06215, 0.0, 2.06215], [2.06215, 2.06215, 0.0], [0.0, 0.0, 4.1243], [0.0, 2.06215, 6.18645], [2.06215, 0.0, 6.18645], [2.06215, 2.06215, 4.1243], [0.0, 0.0, 8.2486], [0.0, 2.06215, 10.31075], [2.06215, 0.0, 10.31075], [2.06215, 2.06215, 8.2486], [0.0, 4.1243, 0.0], [0.0, 6.18645, 2.06215], [2.06215, 4.1243, 2.06215], [2.06215, 6.18645, 0.0], [0.0, 4.1243, 4.1243], [0.0, 6.18645, 6.18645], [2.06215, 4.1243, 6.18645], [2.06215, 6.18645, 4.1243], [0.0, 4.1243, 8.2486], [0.0, 6.18645, 10.31075], [2.06215, 4.1243, 10.31075], [2.06215, 6.18645, 8.2486], [0.0, 8.2486, 0.0], [0.0, 10.31075, 2.06215], [2.06215, 8.2486, 2.06215], [2.06215, 10.31075, 0.0], [0.0, 8.2486, 4.1243], [0.0, 10.31075, 6.18645], [2.06215, 8.2486, 6.18645], [2.06215, 10.31075, 4.1243], [0.0, 8.2486, 8.2486], [0.0, 10.31075, 10.31075], [2.06215, 8.2486, 10.31075], [2.06215, 10.31075, 8.2486], [4.1243, 0.0, 0.0], [4.1243, 2.06215, 2.06215], [6.18645, 0.0, 2.06215], [6.18645, 2.06215, 0.0], [4.1243, 0.0, 4.1243], [4.1243, 2.06215, 6.18645], [6.18645, 0.0, 6.18645], [6.18645, 2.06215, 4.1243], [4.1243, 0.0, 8.2486], [4.1243, 2.06215, 10.31075], [6.18645, 0.0, 10.31075], [6.18645, 2.06215, 8.2486], [4.1243, 4.1243, 0.0], [4.1243, 6.18645, 2.06215], [6.18645, 4.1243, 2.06215], [6.18645, 6.18645, 0.0], [4.1243, 4.1243, 4.1243], [4.1243, 6.18645, 6.18645], [6.18645, 4.1243, 6.18645], [6.18645, 6.18645, 4.1243], [4.1243, 4.1243, 8.2486], [4.1243, 6.18645, 10.31075], [6.18645, 4.1243, 10.31075], [6.18645, 6.18645, 8.2486], [4.1243, 8.2486, 0.0], [4.1243, 10.31075, 2.06215], [6.18645, 8.2486, 2.06215], [6.18645, 10.31075, 0.0], [4.1243, 8.2486, 4.1243], [4.1243, 10.31075, 6.18645], [6.18645, 8.2486, 6.18645], [6.18645, 10.31075, 4.1243], [4.1243, 8.2486, 8.2486], [4.1243, 10.31075, 10.31075], [6.18645, 8.2486, 10.31075], [6.18645, 10.31075, 8.2486], [8.2486, 0.0, 0.0], [8.2486, 2.06215, 2.06215], [10.31075, 0.0, 2.06215], [10.31075, 2.06215, 0.0], [8.2486, 0.0, 4.1243], [8.2486, 2.06215, 6.18645], [10.31075, 0.0, 6.18645], [10.31075, 2.06215, 4.1243], [8.2486, 0.0, 8.2486], [8.2486, 2.06215, 10.31075], [10.31075, 0.0, 10.31075], [10.31075, 2.06215, 8.2486], [8.2486, 4.1243, 0.0], [8.2486, 6.18645, 2.06215], [10.31075, 4.1243, 2.06215], [10.31075, 6.18645, 0.0], [8.2486, 4.1243, 4.1243], [8.2486, 6.18645, 6.18645], [10.31075, 4.1243, 6.18645], [10.31075, 6.18645, 4.1243], [8.2486, 4.1243, 8.2486], [8.2486, 6.18645, 10.31075], [10.31075, 4.1243, 10.31075], [10.31075, 6.18645, 8.2486], [8.2486, 8.2486, 0.0], [8.2486, 10.31075, 2.06215], [10.31075, 8.2486, 2.06215], [10.31075, 10.31075, 0.0], [8.2486, 8.2486, 4.1243], [8.2486, 10.31075, 6.18645], [10.31075, 8.2486, 6.18645], [10.31075, 10.31075, 4.1243], [8.2486, 8.2486, 8.2486], [8.2486, 10.31075, 10.31075], [10.31075, 8.2486, 10.31075], [10.31075, 10.31075, 8.2486]]}}, {"cell": "grain with one Os", "site": "in place of one Au, 12 neighbours at 2.87 Å and the next at 4.16, +1.0 µB", "energy_from_the_grain_eV": 0.0, "dft_version": "0.2.0", "k_mesh": [6, 6, 6], "energy_eV": -1419889.9438007148, "stress_GPa": [[0.2547, 0.0, -0.0], [0.0, 0.2547, -0.0], [-0.0, -0.0, 0.2547]], "total_site_moment_bohr_magnetons": 1.07, "start_made_by": "relaxation in the learned potential PET-OMat", "start_angstrom": {"symbols": ["Os", "Au", "Au", "Au", "Au", "Au", "Au", "Au", "Au", "Au", "Au", "Au", "Au", "Au", "Au", "Au", "Au", "Au", "Au", "Au", "Au", "Au", "Au", "Au", "Au", "Au", "Au", "Au", "Au", "Au", "Au", "Au", "Au", "Au", "Au", "Au", "Au", "Au", "Au", "Au", "Au", "Au", "Au", "Au", "Au", "Au", "Au", "Au", "Au", "Au", "Au", "Au", "Au", "Au", "Au", "Au", "Au", "Au", "Au", "Au", "Au", "Au", "Au", "Au", "Au", "Au", "Au", "Au", "Au", "Au", "Au", "Au", "Au", "Au", "Au", "Au", "Au", "Au", "Au", "Au", "Au", "Au", "Au", "Au", "Au", "Au", "Au", "Au", "Au", "Au", "Au", "Au", "Au", "Au", "Au", "Au", "Au", "Au", "Au", "Au", "Au", "Au", "Au", "Au", "Au", "Au", "Au", "Au"], "cell": [[12.3729, 0.0, 0.0], [0.0, 12.3729, 0.0], [0.0, 0.0, 12.3729]], "positions": [[0.001142, 0.002503, 0.005775], [0.001142, 2.030513, 2.033785], [2.029152, 0.002503, 2.033785], [2.029152, 2.030513, 0.005775], [0.001142, 0.002503, 4.167229], [0.001142, 2.078266, 6.192225], [2.076904, 0.002503, 6.192225], [2.057906, 2.059267, 4.123461], [0.001142, 0.002503, 8.217221], [0.001142, 2.030513, 10.350665], [2.029152, 0.002503, 10.350665], [2.057906, 2.059267, 8.260989], [0.001142, 4.163957, 0.005775], [0.001142, 6.188953, 2.081538], [2.057906, 4.120189, 2.062539], [2.076904, 6.188953, 0.005775], [0.001142, 4.108297, 4.111569], [0.001142, 6.188953, 6.192225], [2.061671, 4.127899, 6.192225], [2.061671, 6.188953, 4.131171], [0.001142, 4.108297, 8.272881], [0.001142, 6.188953, 10.302913], [2.057906, 4.120189, 10.321911], [2.061671, 6.188953, 8.25328], [0.001142, 8.213949, 0.005775], [0.001142, 10.347393, 2.033785], [2.057906, 8.257717, 2.062539], [2.029152, 10.347393, 0.005775], [0.001142, 8.269609, 4.111569], [0.001142, 10.299641, 6.192225], [2.061671, 8.250008, 6.192225], [2.057906, 10.318639, 4.123461], [0.001142, 8.269609, 8.272881], [0.001142, 10.347393, 10.350665], [2.057906, 8.257717, 10.321911], [2.057906, 10.318639, 8.260989], [4.162596, 0.002503, 0.005775], [4.118828, 2.059267, 2.062539], [6.187592, 0.002503, 2.081538], [6.187592, 2.078266, 0.005775], [4.106936, 0.002503, 4.111569], [4.126537, 2.063033, 6.192225], [6.187592, 0.002503, 6.192225], [6.187592, 2.063033, 4.131171], [4.106936, 0.002503, 8.272881], [4.118828, 2.059267, 10.321911], [6.187592, 0.002503, 10.302913], [6.187592, 2.063033, 8.25328], [4.106936, 4.108297, 0.005775], [4.126537, 6.188953, 2.066304], [6.187592, 4.127899, 2.066304], [6.187592, 6.188953, 0.005775], [4.121848, 4.12321, 4.126482], [4.125339, 6.188953, 6.192225], [6.187592, 4.1267, 6.192225], [6.187592, 6.188953, 4.129972], [4.121848, 4.12321, 8.257968], [4.126537, 6.188953, 10.318146], [6.187592, 4.127899, 10.318146], [6.187592, 6.188953, 8.254478], [4.106936, 8.269609, 0.005775], [4.118828, 10.318639, 2.062539], [6.187592, 8.250008, 2.066304], [6.187592, 10.299641, 0.005775], [4.121848, 8.254696, 4.126482], [4.126537, 10.314874, 6.192225], [6.187592, 8.251206, 6.192225], [6.187592, 10.314874, 4.131171], [4.121848, 8.254696, 8.257968], [4.118828, 10.318639, 10.321911], [6.187592, 8.250008, 10.318146], [6.187592, 10.314874, 8.25328], [8.212587, 0.002503, 0.005775], [8.256356, 2.059267, 2.062539], [10.346032, 0.002503, 2.033785], [10.346032, 2.030513, 0.005775], [8.268248, 0.002503, 4.111569], [8.248646, 2.063033, 6.192225], [10.298279, 0.002503, 6.192225], [10.317277, 2.059267, 4.123461], [8.268248, 0.002503, 8.272881], [8.256356, 2.059267, 10.321911], [10.346032, 0.002503, 10.350665], [10.317277, 2.059267, 8.260989], [8.268248, 4.108297, 0.005775], [8.248646, 6.188953, 2.066304], [10.317277, 4.120189, 2.062539], [10.298279, 6.188953, 0.005775], [8.253335, 4.12321, 4.126482], [8.249844, 6.188953, 6.192225], [10.313512, 4.127899, 6.192225], [10.313512, 6.188953, 4.131171], [8.253335, 4.12321, 8.257968], [8.248646, 6.188953, 10.318146], [10.317277, 4.120189, 10.321911], [10.313512, 6.188953, 8.25328], [8.268248, 8.269609, 0.005775], [8.256356, 10.318639, 2.062539], [10.317277, 8.257717, 2.062539], [10.346032, 10.347393, 0.005775], [8.253335, 8.254696, 4.126482], [8.248646, 10.314874, 6.192225], [10.313512, 8.250008, 6.192225], [10.317277, 10.318639, 4.123461], [8.253335, 8.254696, 8.257968], [8.256356, 10.318639, 10.321911], [10.317277, 8.257717, 10.321911], [10.317277, 10.318639, 8.260989]]}, "relaxed_by_dft_angstrom": {"symbols": ["Os", "Au", "Au", "Au", "Au", "Au", "Au", "Au", "Au", "Au", "Au", "Au", "Au", "Au", "Au", "Au", "Au", "Au", "Au", "Au", "Au", "Au", "Au", "Au", "Au", "Au", "Au", "Au", "Au", "Au", "Au", "Au", "Au", "Au", "Au", "Au", "Au", "Au", "Au", "Au", "Au", "Au", "Au", "Au", "Au", "Au", "Au", "Au", "Au", "Au", "Au", "Au", "Au", "Au", "Au", "Au", "Au", "Au", "Au", "Au", "Au", "Au", "Au", "Au", "Au", "Au", "Au", "Au", "Au", "Au", "Au", "Au", "Au", "Au", "Au", "Au", "Au", "Au", "Au", "Au", "Au", "Au", "Au", "Au", "Au", "Au", "Au", "Au", "Au", "Au", "Au", "Au", "Au", "Au", "Au", "Au", "Au", "Au", "Au", "Au", "Au", "Au", "Au", "Au", "Au", "Au", "Au", "Au"], "cell": [[12.3729, 0.0, 0.0], [0.0, 12.3729, 0.0], [0.0, 0.0, 12.3729]], "positions": [[0.001142, 0.002503, 0.005775], [0.001142, 2.030513, 2.033785], [2.029152, 0.002503, 2.033785], [2.029152, 2.030513, 0.005775], [0.001142, 0.002503, 4.167229], [0.001142, 2.078266, 6.192225], [2.076904, 0.002503, 6.192225], [2.057906, 2.059267, 4.123461], [0.001142, 0.002503, 8.217221], [0.001142, 2.030513, 10.350665], [2.029152, 0.002503, 10.350665], [2.057906, 2.059267, 8.260989], [0.001142, 4.163957, 0.005775], [0.001142, 6.188953, 2.081538], [2.057906, 4.120189, 2.062539], [2.076904, 6.188953, 0.005775], [0.001142, 4.108297, 4.111569], [0.001142, 6.188953, 6.192225], [2.061671, 4.127899, 6.192225], [2.061671, 6.188953, 4.131171], [0.001142, 4.108297, 8.272881], [0.001142, 6.188953, 10.302913], [2.057906, 4.120189, 10.321911], [2.061671, 6.188953, 8.25328], [0.001142, 8.213949, 0.005775], [0.001142, 10.347393, 2.033785], [2.057906, 8.257717, 2.062539], [2.029152, 10.347393, 0.005775], [0.001142, 8.269609, 4.111569], [0.001142, 10.299641, 6.192225], [2.061671, 8.250008, 6.192225], [2.057906, 10.318639, 4.123461], [0.001142, 8.269609, 8.272881], [0.001142, 10.347393, 10.350665], [2.057906, 8.257717, 10.321911], [2.057906, 10.318639, 8.260989], [4.162596, 0.002503, 0.005775], [4.118828, 2.059267, 2.062539], [6.187592, 0.002503, 2.081538], [6.187592, 2.078266, 0.005775], [4.106936, 0.002503, 4.111569], [4.126537, 2.063032, 6.192225], [6.187592, 0.002503, 6.192225], [6.187592, 2.063032, 4.131171], [4.106936, 0.002503, 8.272881], [4.118828, 2.059267, 10.321911], [6.187592, 0.002503, 10.302913], [6.187592, 2.063032, 8.25328], [4.106936, 4.108297, 0.005775], [4.126537, 6.188953, 2.066304], [6.187592, 4.127899, 2.066304], [6.187592, 6.188953, 0.005775], [4.121849, 4.12321, 4.126482], [4.125339, 6.188953, 6.192225], [6.187592, 4.1267, 6.192225], [6.187592, 6.188953, 4.129972], [4.121849, 4.12321, 8.257968], [4.126537, 6.188953, 10.318146], [6.187592, 4.127899, 10.318146], [6.187592, 6.188953, 8.254478], [4.106936, 8.269609, 0.005775], [4.118828, 10.318639, 2.062539], [6.187592, 8.250008, 2.066304], [6.187592, 10.299641, 0.005775], [4.121849, 8.254696, 4.126482], [4.126537, 10.314874, 6.192225], [6.187592, 8.251206, 6.192225], [6.187592, 10.314874, 4.131171], [4.121849, 8.254696, 8.257968], [4.118828, 10.318639, 10.321911], [6.187592, 8.250008, 10.318146], [6.187592, 10.314874, 8.25328], [8.212588, 0.002503, 0.005775], [8.256356, 2.059267, 2.062539], [10.346032, 0.002503, 2.033785], [10.346032, 2.030513, 0.005775], [8.268248, 0.002503, 4.111569], [8.248646, 2.063032, 6.192225], [10.298279, 0.002503, 6.192225], [10.317278, 2.059267, 4.123461], [8.268248, 0.002503, 8.272881], [8.256356, 2.059267, 10.321911], [10.346032, 0.002503, 10.350665], [10.317278, 2.059267, 8.260989], [8.268248, 4.108297, 0.005775], [8.248646, 6.188953, 2.066304], [10.317278, 4.120189, 2.062539], [10.298279, 6.188953, 0.005775], [8.253335, 4.12321, 4.126482], [8.249845, 6.188953, 6.192225], [10.313512, 4.127899, 6.192225], [10.313512, 6.188953, 4.131171], [8.253335, 4.12321, 8.257968], [8.248646, 6.188953, 10.318146], [10.317278, 4.120189, 10.321911], [10.313512, 6.188953, 8.25328], [8.268248, 8.269609, 0.005775], [8.256356, 10.318639, 2.062539], [10.317278, 8.257717, 2.062539], [10.346032, 10.347393, 0.005775], [8.253335, 8.254696, 4.126482], [8.248646, 10.314874, 6.192225], [10.313512, 8.250008, 6.192225], [10.317278, 10.318639, 4.123461], [8.253335, 8.254696, 8.257968], [8.256356, 10.318639, 10.321911], [10.317278, 8.257717, 10.321911], [10.317278, 10.318639, 8.260989]]}}, {"cell": "clean Σ9(221) tilt boundary", "k_mesh": [4, 4, 2], "energy_eV": -1263693.6479817806, "stress_GPa": [[1.8215, -0.0, -0.0], [-0.0, 0.8446, -0.0224], [-0.0, -0.0224, 0.1522]], "total_site_moment_bohr_magnetons": 0.0, "start_made_by": "relaxation in the learned potential PET-OMat", "start_angstrom": {"symbols": ["Au", "Au", "Au", "Au", "Au", "Au", "Au", "Au", "Au", "Au", "Au", "Au", "Au", "Au", "Au", "Au", "Au", "Au", "Au", "Au", "Au", "Au", "Au", "Au", "Au", "Au", "Au", "Au", "Au", "Au", "Au", "Au", "Au", "Au", "Au", "Au", "Au", "Au", "Au", "Au", "Au", "Au", "Au", "Au", "Au", "Au", "Au", "Au", "Au", "Au", "Au", "Au", "Au", "Au", "Au", "Au", "Au", "Au", "Au", "Au", "Au", "Au", "Au", "Au", "Au", "Au", "Au", "Au", "Au", "Au", "Au", "Au", "Au", "Au", "Au", "Au", "Au", "Au", "Au", "Au", "Au", "Au", "Au", "Au", "Au", "Au", "Au", "Au", "Au", "Au", "Au", "Au", "Au", "Au", "Au", "Au"], "cell": [[8.748961, -0.0, -0.0], [-0.0, 8.748961, -0.0], [-0.0, 0.874896, 22.723757]], "positions": [[0.733412, 8.960013, 17.651786], [2.191572, 2.654693, 18.190773], [0.733412, 5.008933, 18.8799], [2.191572, 7.443583, 19.701152], [0.733412, 1.157521, 20.371398], [2.191572, 3.588873, 20.951993], [0.733412, 5.997183, 21.730097], [2.191572, 8.419217, 22.417087], [0.733412, 1.274692, 0.333305], [2.191572, 3.696726, 1.020296], [0.733412, 6.105035, 1.798399], [2.191572, 8.536388, 2.378995], [0.733412, 2.250326, 3.049241], [2.191572, 4.684976, 3.870492], [0.733412, 7.039216, 4.559619], [2.191572, 0.733896, 5.098607], [2.191572, 6.579051, 16.989356], [0.733412, 2.227644, 15.759791], [2.191572, 4.598527, 15.063931], [0.733412, 7.06246, 14.569688], [2.191572, 0.665099, 13.858661], [0.733412, 3.07793, 13.030464], [2.191572, 5.591557, 12.386317], [0.733412, 8.031318, 11.790418], [2.191572, 1.662591, 10.959975], [0.733412, 4.102352, 10.364076], [2.191572, 6.615979, 9.719929], [0.733412, 9.02881, 8.891731], [2.191572, 2.631449, 8.180705], [0.733412, 5.095382, 7.686462], [2.191572, 7.466265, 6.990602], [0.733412, 3.114858, 5.761037], [3.649732, 8.960013, 17.651786], [5.107893, 2.654693, 18.190773], [3.649732, 5.008933, 18.8799], [5.107893, 7.443583, 19.701152], [3.649732, 1.157521, 20.371398], [5.107893, 3.588873, 20.951993], [3.649732, 5.997183, 21.730097], [5.107893, 8.419217, 22.417087], [3.649732, 1.274692, 0.333305], [5.107893, 3.696726, 1.020296], [3.649732, 6.105035, 1.798399], [5.107893, 8.536388, 2.378995], [3.649732, 2.250326, 3.049241], [5.107893, 4.684976, 3.870492], [3.649732, 7.039216, 4.559619], [5.107893, 0.733896, 5.098607], [5.107893, 6.579051, 16.989356], [3.649732, 2.227644, 15.759791], [5.107893, 4.598527, 15.063931], [3.649732, 7.06246, 14.569688], [5.107893, 0.665099, 13.858661], [3.649732, 3.07793, 13.030464], [5.107893, 5.591557, 12.386317], [3.649732, 8.031318, 11.790418], [5.107893, 1.662591, 10.959975], [3.649732, 4.102352, 10.364076], [5.107893, 6.615979, 9.719929], [3.649732, 9.02881, 8.891731], [5.107893, 2.631449, 8.180705], [3.649732, 5.095382, 7.686462], [5.107893, 7.466265, 6.990602], [3.649732, 3.114858, 5.761037], [6.566053, 8.960013, 17.651786], [8.024213, 2.654693, 18.190773], [6.566053, 5.008933, 18.8799], [8.024213, 7.443583, 19.701152], [6.566053, 1.157521, 20.371398], [8.024213, 3.588873, 20.951993], [6.566053, 5.997183, 21.730097], [8.024213, 8.419217, 22.417087], [6.566053, 1.274692, 0.333305], [8.024213, 3.696726, 1.020296], [6.566053, 6.105035, 1.798399], [8.024213, 8.536388, 2.378995], [6.566053, 2.250326, 3.049241], [8.024213, 4.684976, 3.870492], [6.566053, 7.039216, 4.559619], [8.024213, 0.733896, 5.098607], [8.024213, 6.579051, 16.989356], [6.566053, 2.227644, 15.759791], [8.024213, 4.598527, 15.063931], [6.566053, 7.06246, 14.569688], [8.024213, 0.665099, 13.858661], [6.566053, 3.07793, 13.030464], [8.024213, 5.591557, 12.386317], [6.566053, 8.031318, 11.790418], [8.024213, 1.662591, 10.959975], [6.566053, 4.102352, 10.364076], [8.024213, 6.615979, 9.719929], [6.566053, 9.02881, 8.891731], [8.024213, 2.631449, 8.180705], [6.566053, 5.095382, 7.686462], [8.024213, 7.466265, 6.990602], [6.566053, 3.114858, 5.761037]]}, "relaxed_by_dft_angstrom": {"symbols": ["Au", "Au", "Au", "Au", "Au", "Au", "Au", "Au", "Au", "Au", "Au", "Au", "Au", "Au", "Au", "Au", "Au", "Au", "Au", "Au", "Au", "Au", "Au", "Au", "Au", "Au", "Au", "Au", "Au", "Au", "Au", "Au", "Au", "Au", "Au", "Au", "Au", "Au", "Au", "Au", "Au", "Au", "Au", "Au", "Au", "Au", "Au", "Au", "Au", "Au", "Au", "Au", "Au", "Au", "Au", "Au", "Au", "Au", "Au", "Au", "Au", "Au", "Au", "Au", "Au", "Au", "Au", "Au", "Au", "Au", "Au", "Au", "Au", "Au", "Au", "Au", "Au", "Au", "Au", "Au", "Au", "Au", "Au", "Au", "Au", "Au", "Au", "Au", "Au", "Au", "Au", "Au", "Au", "Au", "Au", "Au"], "cell": [[8.748961, 0.0, 0.0], [0.0, 8.748961, 0.0], [0.0, 0.874896, 22.723757]], "positions": [[0.733412, 8.955521, 17.629233], [2.191572, 2.656861, 18.177018], [0.733412, 5.007063, 18.882518], [2.191572, 7.455437, 19.694462], [0.733412, 1.166417, 20.348328], [2.191572, 3.591299, 20.96301], [0.733412, 6.002419, 21.722182], [2.191572, 8.431066, 22.413244], [0.733412, 1.262843, 0.337149], [2.191572, 3.69149, 1.02821], [0.733412, 6.10261, 1.787383], [2.191572, 8.527492, 2.402065], [0.733412, 2.238472, 3.055931], [2.191572, 4.686846, 3.867875], [0.733412, 7.037048, 4.573375], [2.191572, 0.738388, 5.12116], [2.191572, 6.568374, 16.993431], [0.733412, 2.22723, 15.748321], [2.191572, 4.59751, 15.075037], [0.733412, 7.068918, 14.577137], [2.191572, 0.666951, 13.856788], [0.733412, 3.088457, 13.025806], [2.191572, 5.590352, 12.39871], [0.733412, 8.030089, 11.785881], [2.191572, 1.66382, 10.964511], [0.733412, 4.103557, 10.351683], [2.191572, 6.605452, 9.724587], [0.733412, 9.026958, 8.893605], [2.191572, 2.624991, 8.173255], [0.733412, 5.096399, 7.675355], [2.191572, 7.466679, 7.002071], [0.733412, 3.125535, 5.756962], [3.649732, 8.955521, 17.629233], [5.107893, 2.656861, 18.177018], [3.649732, 5.007063, 18.882518], [5.107893, 7.455437, 19.694462], [3.649732, 1.166417, 20.348328], [5.107893, 3.591299, 20.96301], [3.649732, 6.002419, 21.722182], [5.107893, 8.431066, 22.413244], [3.649732, 1.262843, 0.337149], [5.107893, 3.69149, 1.02821], [3.649732, 6.10261, 1.787383], [5.107893, 8.527492, 2.402065], [3.649732, 2.238472, 3.055931], [5.107893, 4.686846, 3.867875], [3.649732, 7.037048, 4.573375], [5.107893, 0.738388, 5.12116], [5.107893, 6.568374, 16.993431], [3.649732, 2.22723, 15.748321], [5.107893, 4.59751, 15.075037], [3.649732, 7.068918, 14.577137], [5.107893, 0.666951, 13.856788], [3.649732, 3.088457, 13.025806], [5.107893, 5.590352, 12.39871], [3.649732, 8.030089, 11.785881], [5.107893, 1.66382, 10.964511], [3.649732, 4.103557, 10.351683], [5.107893, 6.605452, 9.724587], [3.649732, 9.026958, 8.893605], [5.107893, 2.624991, 8.173255], [3.649732, 5.096399, 7.675355], [5.107893, 7.466679, 7.002071], [3.649732, 3.125535, 5.756962], [6.566053, 8.955521, 17.629233], [8.024213, 2.656861, 18.177018], [6.566053, 5.007063, 18.882518], [8.024213, 7.455437, 19.694462], [6.566053, 1.166417, 20.348328], [8.024213, 3.591299, 20.96301], [6.566053, 6.002419, 21.722182], [8.024213, 8.431066, 22.413244], [6.566053, 1.262843, 0.337149], [8.024213, 3.69149, 1.02821], [6.566053, 6.10261, 1.787383], [8.024213, 8.527492, 2.402065], [6.566053, 2.238472, 3.055931], [8.024213, 4.686846, 3.867875], [6.566053, 7.037048, 4.573375], [8.024213, 0.738388, 5.12116], [8.024213, 6.568374, 16.993431], [6.566053, 2.22723, 15.748321], [8.024213, 4.59751, 15.075037], [6.566053, 7.068918, 14.577137], [8.024213, 0.666951, 13.856788], [6.566053, 3.088457, 13.025806], [8.024213, 5.590352, 12.39871], [6.566053, 8.030089, 11.785881], [8.024213, 1.66382, 10.964511], [6.566053, 4.103557, 10.351683], [8.024213, 6.605452, 9.724587], [6.566053, 9.026958, 8.893605], [8.024213, 2.624991, 8.173255], [6.566053, 5.096399, 7.675355], [8.024213, 7.466679, 7.002071], [6.566053, 3.125535, 5.756962]]}}, {"cell": "Σ9(221) tilt boundary with one Os", "site": "in place of one Au, 0.0 Å from site 9, with like sites only 2.92 Å apart, 12 neighbours at 2.80–2.89 Å and the next at 4.09, +1.2 µB", "energy_from_the_grain_eV": 0.031, "dft_version": "0.2.0", "k_mesh": [4, 4, 2], "energy_eV": -1261925.146512762, "stress_GPa": [[1.9676, -0.0, -0.0], [-0.0, 1.1566, -0.0592], [-0.0, -0.0592, 0.3985]], "total_site_moment_bohr_magnetons": 1.36, "start_made_by": "relaxation in the learned potential PET-OMat", "start_angstrom": {"symbols": ["Au", "Au", "Au", "Au", "Au", "Au", "Au", "Au", "Au", "Au", "Au", "Au", "Au", "Au", "Au", "Au", "Au", "Au", "Au", "Au", "Au", "Au", "Au", "Au", "Au", "Au", "Au", "Au", "Au", "Au", "Au", "Au", "Au", "Au", "Au", "Au", "Au", "Au", "Au", "Au", "Au", "Au", "Au", "Au", "Au", "Au", "Au", "Au", "Au", "Au", "Au", "Au", "Au", "Au", "Au", "Au", "Au", "Au", "Au", "Au", "Au", "Au", "Au", "Au", "Au", "Au", "Au", "Os", "Au", "Au", "Au", "Au", "Au", "Au", "Au", "Au", "Au", "Au", "Au", "Au", "Au", "Au", "Au", "Au", "Au", "Au", "Au", "Au", "Au", "Au", "Au", "Au", "Au", "Au", "Au", "Au"], "cell": [[8.748961, 0.0, 0.0], [0.0, 8.748961, 0.0], [0.0, 0.874896, 22.723757]], "positions": [[0.699226, 8.968737, 17.700932], [2.174795, 2.708458, 18.176591], [0.717633, 5.087613, 18.932111], [2.169559, 7.476948, 19.695879], [0.711363, 1.11979, 20.363838], [2.174984, 3.5682, 20.947716], [0.713797, 6.032602, 21.684898], [2.215075, 8.436848, 22.447583], [0.738151, 1.260361, 0.342673], [2.181646, 3.708323, 0.991958], [0.737712, 6.102863, 1.778775], [2.19083, 8.544148, 2.420136], [0.735446, 2.251102, 3.05106], [2.194464, 4.695906, 3.863537], [0.733395, 7.04315, 4.570928], [2.190791, 0.750199, 5.131879], [2.211199, 6.589778, 16.977185], [0.742392, 2.19482, 15.762054], [2.190184, 4.58599, 15.085938], [0.725414, 7.050742, 14.586299], [2.18891, 0.654991, 13.864407], [0.730542, 3.082193, 13.042596], [2.19233, 5.57861, 12.402352], [0.732853, 8.021858, 11.790193], [2.190633, 1.658472, 10.969431], [0.73364, 4.098131, 10.361137], [2.192934, 6.603071, 9.730163], [0.733757, 9.024949, 8.894179], [2.191272, 2.620511, 8.169654], [0.734019, 5.096355, 7.685305], [2.193164, 7.462724, 7.001974], [0.732424, 3.139955, 5.752897], [3.650676, 8.982625, 17.657191], [5.126557, 2.708458, 18.176591], [3.650676, 5.037802, 18.897622], [5.131794, 7.476948, 19.695879], [3.650676, 1.161676, 20.360315], [5.126369, 3.5682, 20.947716], [3.650676, 6.001237, 21.696862], [5.086278, 8.436848, 22.447583], [3.650676, 1.283504, 0.337966], [5.119707, 3.708323, 0.991958], [3.650676, 6.099981, 1.789226], [5.110523, 8.544148, 2.420136], [3.650676, 2.260699, 3.045059], [5.106889, 4.695906, 3.863537], [3.650676, 7.052059, 4.569689], [5.110562, 0.750199, 5.131879], [5.090154, 6.589778, 16.977185], [3.650676, 2.215902, 15.762864], [5.111169, 4.58599, 15.085938], [3.650676, 7.053416, 14.561735], [5.112443, 0.654991, 13.864407], [3.650676, 3.076512, 13.036714], [5.109023, 5.57861, 12.402352], [3.650676, 8.027108, 11.790834], [5.11072, 1.658472, 10.969431], [3.650676, 4.09124, 10.356372], [5.108419, 6.603071, 9.730163], [3.650676, 9.024618, 8.895557], [5.110081, 2.620511, 8.169654], [3.650676, 5.09471, 7.685372], [5.108188, 7.462724, 7.001974], [3.650676, 3.13459, 5.754531], [6.602127, 8.968737, 17.700932], [8.025157, 2.759316, 18.147274], [6.58372, 5.087613, 18.932111], [8.025157, 7.468654, 19.715154], [6.58999, 1.11979, 20.363838], [8.025157, 3.552824, 20.967723], [6.587556, 6.032602, 21.684898], [8.025157, 8.417311, 22.40862], [6.563202, 1.260361, 0.342673], [8.025157, 3.695553, 1.009978], [6.563641, 6.102863, 1.778775], [8.025157, 8.52578, 2.396573], [6.565907, 2.251102, 3.05106], [8.025157, 4.69332, 3.855493], [6.567958, 7.04315, 4.570928], [8.025157, 0.746346, 5.120221], [8.025157, 6.606492, 17.033462], [6.558961, 2.19482, 15.762054], [8.025157, 4.594285, 15.125336], [6.575939, 7.050742, 14.586299], [8.025157, 0.657413, 13.863345], [6.570811, 3.082193, 13.042596], [8.025157, 5.577194, 12.417728], [6.5685, 8.021858, 11.790193], [8.025157, 1.660195, 10.970181], [6.567713, 4.098131, 10.361137], [8.025157, 6.602471, 9.732378], [6.567596, 9.024949, 8.894179], [8.025157, 2.623823, 8.172962], [6.567334, 5.096355, 7.685305], [8.025157, 7.466235, 7.000774], [6.568929, 3.139955, 5.752897]]}, "relaxed_by_dft_angstrom": {"symbols": ["Au", "Au", "Au", "Au", "Au", "Au", "Au", "Au", "Au", "Au", "Au", "Au", "Au", "Au", "Au", "Au", "Au", "Au", "Au", "Au", "Au", "Au", "Au", "Au", "Au", "Au", "Au", "Au", "Au", "Au", "Au", "Au", "Au", "Au", "Au", "Au", "Au", "Au", "Au", "Au", "Au", "Au", "Au", "Au", "Au", "Au", "Au", "Au", "Au", "Au", "Au", "Au", "Au", "Au", "Au", "Au", "Au", "Au", "Au", "Au", "Au", "Au", "Au", "Au", "Au", "Au", "Au", "Os", "Au", "Au", "Au", "Au", "Au", "Au", "Au", "Au", "Au", "Au", "Au", "Au", "Au", "Au", "Au", "Au", "Au", "Au", "Au", "Au", "Au", "Au", "Au", "Au", "Au", "Au", "Au", "Au"], "cell": [[8.748961, 0.0, 0.0], [0.0, 8.748961, 0.0], [0.0, 0.874896, 22.723757]], "positions": [[0.69885, 8.979251, 17.70394], [2.175201, 2.70341, 18.18566], [0.72138, 5.085736, 18.927508], [2.168045, 7.472433, 19.700423], [0.710903, 1.123531, 20.36879], [2.179295, 3.57645, 20.949238], [0.710305, 6.031905, 21.690804], [2.211309, 8.43386, 22.44703], [0.737462, 1.26762, 0.339033], [2.181863, 3.712324, 0.994264], [0.736633, 6.108425, 1.785395], [2.19407, 8.54006, 2.409883], [0.735105, 2.253329, 3.045274], [2.191572, 4.6901, 3.864883], [0.732857, 7.043204, 4.569278], [2.193101, 0.744005, 5.122114], [2.20993, 6.600018, 16.98043], [0.745712, 2.20031, 15.758913], [2.192859, 4.588156, 15.092117], [0.727226, 7.052489, 14.586113], [2.191388, 0.652854, 13.863152], [0.731151, 3.082257, 13.041875], [2.190677, 5.577561, 12.402419], [0.732234, 8.022012, 11.791672], [2.1929, 1.657158, 10.971133], [0.734494, 4.09597, 10.360019], [2.191799, 6.601524, 9.727477], [0.735065, 9.021907, 8.897232], [2.191026, 2.617577, 8.172535], [0.732576, 5.09298, 7.681222], [2.192626, 7.459862, 6.999054], [0.733054, 3.129444, 5.752155], [3.650676, 8.988842, 17.672516], [5.126152, 2.70341, 18.18566], [3.650676, 5.0346, 18.894308], [5.133308, 7.472433, 19.700423], [3.650676, 1.159636, 20.373629], [5.122058, 3.57645, 20.949238], [3.650676, 6.007169, 21.703222], [5.090044, 8.43386, 22.44703], [3.650676, 1.290271, 0.340962], [5.11949, 3.712324, 0.994264], [3.650676, 6.095448, 1.796737], [5.107282, 8.54006, 2.409883], [3.650676, 2.259862, 3.047182], [5.109781, 4.6901, 3.864883], [3.650676, 7.041423, 4.571262], [5.108251, 0.744005, 5.122114], [5.091422, 6.600018, 16.98043], [3.650676, 2.213296, 15.766707], [5.108494, 4.588156, 15.092117], [3.650676, 7.048592, 14.562318], [5.109965, 0.652854, 13.863152], [3.650676, 3.076407, 13.040954], [5.110676, 5.577561, 12.402419], [3.650676, 8.021451, 11.790716], [5.108452, 1.657158, 10.971133], [3.650676, 4.093849, 10.359435], [5.109554, 6.601524, 9.727477], [3.650676, 9.02011, 8.895917], [5.110327, 2.617577, 8.172535], [3.650676, 5.088829, 7.684835], [5.108727, 7.459862, 6.999054], [3.650676, 3.125422, 5.754282], [6.602503, 8.979251, 17.70394], [8.025157, 2.777677, 18.133691], [6.579973, 5.085736, 18.927508], [8.025157, 7.464712, 19.698265], [6.59045, 1.123531, 20.36879], [8.025157, 3.550412, 20.958347], [6.591048, 6.031905, 21.690804], [8.025157, 8.418528, 22.401949], [6.56389, 1.26762, 0.339033], [8.025157, 3.707179, 1.009754], [6.56472, 6.108425, 1.785395], [8.025157, 8.532388, 2.388296], [6.566247, 2.253329, 3.045274], [8.025157, 4.694119, 3.862889], [6.568496, 7.043204, 4.569278], [8.025157, 0.743615, 5.114075], [8.025157, 6.610111, 17.030374], [6.555641, 2.20031, 15.758913], [8.025157, 4.596393, 15.122128], [6.574127, 7.052489, 14.586113], [8.025157, 0.660272, 13.864336], [6.570201, 3.082257, 13.041875], [8.025157, 5.576539, 12.414252], [6.569119, 8.022012, 11.791672], [8.025157, 1.658345, 10.968805], [6.566858, 4.09597, 10.360019], [8.025157, 6.599809, 9.730931], [6.566288, 9.021907, 8.897232], [8.025157, 2.621359, 8.172645], [6.568777, 5.09298, 7.681222], [8.025157, 7.469575, 6.999835], [6.568299, 3.129444, 5.752155]]}}, {"cell": "Σ9(221) tilt boundary with one Os", "site": "in place of one Au, 0.0 Å from site 8, with like sites only 2.91 Å apart, 12 neighbours at 2.85–3.00 Å and the next at 4.06, +1.3 µB", "energy_from_the_grain_eV": 0.076, "dft_version": "0.2.0", "k_mesh": [4, 4, 2], "energy_eV": -1261925.100204221, "stress_GPa": [[1.9282, -0.0, -0.0], [-0.0, 1.1168, 0.0139], [-0.0, 0.0139, 0.4467]], "total_site_moment_bohr_magnetons": 1.5, "start_made_by": "relaxation in the learned potential PET-OMat", "start_angstrom": {"symbols": ["Au", "Au", "Au", "Au", "Au", "Au", "Au", "Au", "Au", "Au", "Au", "Au", "Au", "Au", "Au", "Au", "Au", "Au", "Au", "Au", "Au", "Au", "Au", "Au", "Au", "Au", "Au", "Au", "Au", "Au", "Au", "Au", "Au", "Au", "Au", "Au", "Au", "Au", "Au", "Au", "Au", "Au", "Au", "Au", "Au", "Au", "Au", "Au", "Au", "Au", "Au", "Au", "Au", "Au", "Au", "Au", "Au", "Au", "Au", "Au", "Au", "Au", "Au", "Au", "Au", "Au", "Au", "Au", "Au", "Au", "Au", "Au", "Au", "Au", "Au", "Au", "Au", "Au", "Au", "Au", "Au", "Au", "Au", "Au", "Au", "Au", "Au", "Os", "Au", "Au", "Au", "Au", "Au", "Au", "Au", "Au"], "cell": [[8.748961, 0.0, 0.0], [0.0, 8.748961, 0.0], [0.0, 0.874896, 22.723757]], "positions": [[0.735326, 8.966429, 17.638207], [2.192516, 2.680659, 18.151077], [0.729662, 5.021978, 18.87183], [2.192516, 7.460179, 19.69772], [0.735299, 1.175927, 20.350948], [2.192516, 3.598937, 20.957474], [0.735042, 6.005333, 21.72596], [2.192516, 8.435484, 22.417377], [0.733236, 1.269887, 0.341049], [2.192516, 3.693807, 1.036682], [0.733942, 6.106155, 1.793698], [2.192516, 8.539029, 2.405716], [0.73322, 2.247692, 3.070678], [2.192516, 4.697027, 3.881341], [0.73283, 7.049337, 4.573314], [2.192516, 0.747571, 5.130995], [2.192516, 6.579176, 16.995423], [0.72206, 2.193881, 15.720745], [2.192516, 4.586684, 15.095299], [0.750974, 7.076225, 14.592914], [2.192516, 0.671611, 13.823335], [0.725169, 3.114396, 13.032947], [2.192516, 5.590463, 12.406494], [0.710436, 8.008421, 11.785929], [2.192516, 1.64176, 10.979823], [0.714666, 4.068966, 10.374872], [2.192516, 6.600508, 9.737955], [0.753621, 9.036986, 8.871265], [2.192516, 2.648946, 8.197374], [0.719756, 5.107411, 7.724321], [2.192516, 7.45119, 6.997912], [0.738444, 3.144725, 5.779613], [3.649707, 8.966429, 17.638207], [5.103841, 2.672252, 18.164196], [3.655371, 5.021978, 18.87183], [5.109054, 7.461948, 19.69667], [3.649734, 1.175927, 20.350948], [5.107857, 3.599409, 20.956665], [3.649991, 6.005333, 21.72596], [5.108276, 8.435185, 22.42329], [3.651797, 1.269887, 0.341049], [5.109234, 3.694853, 1.03259], [3.651091, 6.106155, 1.793698], [5.108841, 8.537145, 2.415287], [3.651812, 2.247692, 3.070678], [5.109641, 4.691168, 3.880953], [3.652202, 7.049337, 4.573314], [5.10662, 0.750422, 5.143359], [5.131334, 6.601653, 16.972787], [3.662973, 2.193881, 15.720745], [5.102299, 4.608931, 15.094933], [3.634059, 7.076225, 14.592914], [5.133488, 0.666052, 13.798647], [3.659864, 3.114396, 13.032947], [5.129919, 5.616606, 12.389826], [3.674597, 8.008421, 11.785929], [5.123026, 1.598313, 11.013381], [3.670367, 4.068966, 10.374872], [5.128191, 6.627992, 9.753304], [3.631412, 9.036986, 8.871265], [5.113375, 2.61221, 8.191424], [3.665277, 5.107411, 7.724321], [5.112055, 7.469036, 7.01195], [3.646589, 3.144725, 5.779613], [6.566997, 8.982811, 17.643962], [8.030153, 2.672252, 18.164196], [6.566997, 5.018152, 18.874722], [8.02494, 7.461948, 19.69667], [6.566997, 1.174422, 20.360051], [8.026137, 3.599409, 20.956665], [6.566997, 6.007552, 21.724667], [8.025718, 8.435185, 22.42329], [6.566997, 1.270014, 0.344238], [8.02476, 3.694853, 1.03259], [6.566997, 6.106291, 1.796886], [8.025153, 8.537145, 2.415287], [6.566997, 2.245116, 3.069222], [8.024353, 4.691168, 3.880953], [6.566997, 7.047507, 4.579842], [8.027374, 0.750422, 5.143359], [8.00266, 6.601653, 16.972787], [6.566997, 2.227895, 15.735758], [8.031695, 4.608931, 15.094933], [6.566997, 7.075689, 14.481451], [8.000506, 0.666052, 13.798647], [6.566997, 3.146239, 13.043047], [8.004075, 5.616606, 12.389826], [6.566997, 8.012134, 11.774983], [8.010968, 1.598313, 11.013381], [6.566997, 4.035553, 10.345704], [8.005803, 6.627992, 9.753304], [6.566997, 9.004235, 8.950213], [8.020618, 2.61221, 8.191424], [6.566997, 5.10121, 7.699431], [8.021938, 7.469036, 7.01195], [6.566997, 3.129988, 5.776347]]}, "relaxed_by_dft_angstrom": {"symbols": ["Au", "Au", "Au", "Au", "Au", "Au", "Au", "Au", "Au", "Au", "Au", "Au", "Au", "Au", "Au", "Au", "Au", "Au", "Au", "Au", "Au", "Au", "Au", "Au", "Au", "Au", "Au", "Au", "Au", "Au", "Au", "Au", "Au", "Au", "Au", "Au", "Au", "Au", "Au", "Au", "Au", "Au", "Au", "Au", "Au", "Au", "Au", "Au", "Au", "Au", "Au", "Au", "Au", "Au", "Au", "Au", "Au", "Au", "Au", "Au", "Au", "Au", "Au", "Au", "Au", "Au", "Au", "Au", "Au", "Au", "Au", "Au", "Au", "Au", "Au", "Au", "Au", "Au", "Au", "Au", "Au", "Au", "Au", "Au", "Au", "Au", "Au", "Os", "Au", "Au", "Au", "Au", "Au", "Au", "Au", "Au"], "cell": [[8.748961, 0.0, 0.0], [0.0, 8.748961, 0.0], [0.0, 0.874896, 22.723757]], "positions": [[0.73527, 8.965634, 17.634176], [2.192516, 2.680923, 18.158338], [0.728354, 5.022498, 18.880047], [2.192516, 7.465216, 19.700539], [0.736839, 1.175321, 20.352004], [2.192516, 3.601221, 20.961983], [0.735036, 6.008287, 21.727826], [2.192516, 8.436654, 22.421629], [0.733522, 1.275758, 0.339709], [2.192516, 3.699365, 1.036878], [0.733028, 6.108883, 1.795655], [2.192516, 8.540023, 2.402062], [0.733386, 2.24797, 3.067985], [2.192516, 4.694193, 3.879576], [0.731535, 7.043928, 4.572722], [2.192516, 0.739909, 5.125244], [2.192516, 6.566523, 17.005821], [0.72199, 2.206158, 15.727722], [2.192516, 4.587377, 15.08831], [0.752684, 7.077904, 14.602153], [2.192516, 0.671971, 13.834771], [0.72318, 3.106229, 13.028633], [2.192516, 5.588887, 12.405971], [0.715788, 8.01165, 11.794588], [2.192516, 1.644129, 10.974055], [0.716746, 4.074866, 10.373459], [2.192516, 6.606601, 9.738192], [0.753398, 9.036937, 8.869388], [2.192516, 2.650423, 8.190847], [0.718564, 5.101974, 7.724292], [2.192516, 7.448213, 6.99633], [0.738693, 3.138685, 5.775045], [3.649763, 8.965634, 17.634176], [5.104794, 2.672343, 18.166645], [3.656679, 5.022498, 18.880047], [5.108893, 7.463064, 19.699266], [3.648194, 1.175321, 20.352004], [5.107138, 3.598253, 20.95653], [3.649997, 6.008287, 21.727826], [5.107942, 8.436251, 22.421672], [3.651511, 1.275758, 0.339709], [5.108625, 3.698897, 1.030282], [3.652005, 6.108883, 1.795655], [5.108905, 8.541024, 2.409623], [3.651647, 2.24797, 3.067985], [5.11098, 4.689674, 3.876881], [3.653498, 7.043928, 4.572722], [5.107073, 0.747574, 5.141996], [5.130584, 6.598018, 16.978826], [3.663043, 2.206158, 15.727722], [5.104423, 4.61038, 15.084791], [3.632348, 7.077904, 14.602153], [5.131506, 0.657559, 13.810604], [3.661853, 3.106229, 13.028633], [5.130284, 5.619194, 12.383773], [3.669245, 8.01165, 11.794588], [5.121021, 1.599052, 11.002225], [3.668287, 4.074866, 10.373459], [5.126496, 6.636239, 9.752853], [3.631634, 9.036937, 8.869388], [5.115525, 2.606791, 8.183221], [3.666469, 5.101974, 7.724292], [5.110529, 7.463635, 7.009387], [3.64634, 3.138685, 5.775045], [6.566997, 8.981667, 17.648269], [8.029199, 2.672343, 18.166645], [6.566997, 5.018501, 18.882575], [8.025101, 7.463064, 19.699266], [6.566997, 1.175377, 20.362162], [8.026856, 3.598253, 20.95653], [6.566997, 6.007536, 21.726348], [8.026051, 8.436251, 22.421672], [6.566997, 1.275525, 0.341903], [8.025369, 3.698897, 1.030282], [6.566997, 6.110553, 1.795514], [8.025089, 8.541024, 2.409623], [6.566997, 2.24667, 3.066188], [8.023014, 4.689674, 3.876881], [6.566997, 7.048783, 4.575757], [8.026921, 0.747574, 5.141996], [8.00341, 6.598018, 16.978826], [6.566997, 2.223629, 15.737167], [8.029571, 4.61038, 15.084791], [6.566997, 7.06355, 14.491519], [8.002488, 0.657559, 13.810604], [6.566997, 3.134405, 13.037974], [8.00371, 5.619194, 12.383773], [6.566997, 8.019598, 11.782936], [8.012972, 1.599052, 11.002225], [6.566997, 4.039132, 10.346415], [8.007498, 6.636239, 9.752853], [6.566997, 9.002366, 8.945959], [8.018468, 2.606791, 8.183221], [6.566997, 5.099843, 7.705455], [8.023465, 7.463635, 7.009387], [6.566997, 3.131665, 5.772975]]}}, {"cell": "Σ9(221) tilt boundary with one Os", "site": "in place of one Au, 0.0 Å from site 10, with like sites only 2.92 Å apart, 12 neighbours at 2.83–2.92 Å and the next at 4.12, +1.4 µB", "energy_from_the_grain_eV": 0.189, "dft_version": "0.2.0", "k_mesh": [4, 4, 2], "energy_eV": -1261924.987591571, "stress_GPa": [[1.9344, -0.0, -0.0], [-0.0, 1.0857, -0.1212], [-0.0, -0.1212, 0.4476]], "total_site_moment_bohr_magnetons": 1.59, "start_made_by": "relaxation in the learned potential PET-OMat", "start_angstrom": {"symbols": ["Au", "Au", "Au", "Au", "Au", "Au", "Au", "Au", "Au", "Au", "Au", "Au", "Au", "Au", "Au", "Au", "Au", "Au", "Au", "Au", "Au", "Au", "Au", "Au", "Au", "Au", "Au", "Au", "Au", "Au", "Au", "Au", "Au", "Au", "Au", "Au", "Au", "Au", "Au", "Au", "Au", "Au", "Au", "Au", "Au", "Au", "Au", "Au", "Au", "Au", "Au", "Au", "Au", "Au", "Au", "Au", "Au", "Au", "Au", "Au", "Au", "Au", "Au", "Au", "Au", "Au", "Au", "Au", "Au", "Au", "Au", "Au", "Au", "Au", "Au", "Au", "Au", "Au", "Au", "Au", "Au", "Au", "Au", "Au", "Au", "Au", "Os", "Au", "Au", "Au", "Au", "Au", "Au", "Au", "Au", "Au"], "cell": [[8.748961, 0.0, 0.0], [0.0, 8.748961, 0.0], [0.0, 0.874896, 22.723757]], "positions": [[0.729851, 8.98156, 17.655367], [2.19347, 2.694111, 18.155374], [0.735447, 5.042674, 18.855373], [2.192712, 7.472105, 19.702648], [0.732792, 1.194936, 20.354297], [2.19107, 3.620785, 20.94346], [0.733472, 6.018357, 21.725121], [2.192561, 8.444886, 22.420185], [0.73338, 1.282462, 0.336008], [2.191441, 3.702632, 1.029906], [0.735115, 6.105679, 1.800661], [2.19368, 8.536545, 2.398326], [0.733548, 2.246986, 3.064351], [2.193338, 4.680517, 3.894318], [0.731265, 7.032639, 4.583803], [2.19165, 0.734635, 5.11214], [2.182376, 6.629187, 16.968133], [0.736442, 2.203071, 15.733668], [2.226656, 4.577639, 15.136752], [0.720099, 6.988672, 14.504779], [2.168305, 0.66762, 13.819964], [0.713038, 3.136002, 13.033831], [2.169836, 5.567258, 12.411248], [0.712852, 7.962623, 11.787298], [2.17728, 1.636807, 11.001654], [0.704932, 4.117463, 10.385786], [2.214131, 6.60821, 9.714084], [0.737227, 9.015343, 8.905529], [2.181029, 2.656392, 8.240207], [0.735833, 5.100676, 7.677907], [2.192362, 7.479222, 7.005184], [0.737599, 3.108159, 5.784049], [3.650676, 8.982031, 17.66122], [5.107883, 2.694111, 18.155374], [3.650676, 5.045769, 18.857029], [5.108641, 7.472105, 19.702648], [3.650676, 1.194642, 20.356108], [5.110283, 3.620785, 20.94346], [3.650676, 6.017449, 21.727073], [5.108792, 8.444886, 22.420185], [3.650676, 1.287062, 0.331113], [5.109912, 3.702632, 1.029906], [3.650676, 6.103281, 1.802379], [5.107673, 8.536545, 2.398326], [3.650676, 2.250186, 3.061944], [5.108015, 4.680517, 3.894318], [3.650676, 7.033619, 4.579572], [5.109703, 0.734635, 5.11214], [5.118977, 6.629187, 16.968133], [3.650676, 2.177859, 15.726813], [5.074696, 4.577639, 15.136752], [3.650676, 7.085935, 14.572841], [5.133048, 0.66762, 13.819964], [3.650676, 3.095144, 13.035832], [5.131517, 5.567258, 12.411248], [3.650676, 7.99751, 11.795556], [5.124073, 1.636807, 11.001654], [3.650676, 4.098656, 10.375868], [5.087222, 6.60821, 9.714084], [3.650676, 9.050132, 8.901748], [5.120324, 2.656392, 8.240207], [3.650676, 5.099669, 7.677329], [5.108991, 7.479222, 7.005184], [3.650676, 3.097818, 5.79479], [6.571502, 8.98156, 17.655367], [8.025157, 2.703146, 18.146754], [6.565906, 5.042674, 18.855373], [8.025157, 7.471442, 19.69877], [6.568561, 1.194936, 20.354297], [8.025157, 3.620352, 20.944951], [6.567881, 6.018357, 21.725121], [8.025157, 8.445082, 22.420815], [6.567973, 1.282462, 0.336008], [8.025157, 3.702125, 1.031882], [6.566238, 6.105679, 1.800661], [8.025157, 8.535775, 2.405972], [6.567805, 2.246986, 3.064351], [8.025157, 4.681128, 3.888836], [6.570088, 7.032639, 4.583803], [8.025157, 0.73132, 5.130596], [8.025157, 6.611357, 16.964896], [6.564911, 2.203071, 15.733668], [8.025157, 4.585189, 15.076952], [6.581253, 6.988672, 14.504779], [8.025157, 0.670757, 13.848621], [6.588315, 3.136002, 13.033831], [8.025157, 5.561531, 12.411204], [6.588501, 7.962623, 11.787298], [8.025157, 1.614301, 10.978858], [6.596421, 4.117463, 10.385786], [8.025157, 6.556992, 9.767392], [6.564126, 9.015343, 8.905529], [8.025157, 2.61906, 8.199202], [6.56552, 5.100676, 7.677907], [8.025157, 7.463658, 7.031884], [6.563754, 3.108159, 5.784049]]}, "relaxed_by_dft_angstrom": {"symbols": ["Au", "Au", "Au", "Au", "Au", "Au", "Au", "Au", "Au", "Au", "Au", "Au", "Au", "Au", "Au", "Au", "Au", "Au", "Au", "Au", "Au", "Au", "Au", "Au", "Au", "Au", "Au", "Au", "Au", "Au", "Au", "Au", "Au", "Au", "Au", "Au", "Au", "Au", "Au", "Au", "Au", "Au", "Au", "Au", "Au", "Au", "Au", "Au", "Au", "Au", "Au", "Au", "Au", "Au", "Au", "Au", "Au", "Au", "Au", "Au", "Au", "Au", "Au", "Au", "Au", "Au", "Au", "Au", "Au", "Au", "Au", "Au", "Au", "Au", "Au", "Au", "Au", "Au", "Au", "Au", "Au", "Au", "Au", "Au", "Au", "Au", "Os", "Au", "Au", "Au", "Au", "Au", "Au", "Au", "Au", "Au"], "cell": [[8.748961, 0.0, 0.0], [0.0, 8.748961, 0.0], [0.0, 0.874896, 22.723757]], "positions": [[0.729851, 8.98156, 17.655367], [2.19347, 2.694111, 18.155374], [0.735447, 5.042674, 18.855373], [2.192712, 7.472105, 19.702648], [0.732792, 1.194936, 20.354297], [2.19107, 3.620785, 20.94346], [0.733472, 6.018357, 21.725121], [2.192561, 8.444886, 22.420185], [0.73338, 1.282462, 0.336008], [2.191441, 3.702632, 1.029906], [0.735115, 6.105679, 1.800661], [2.19368, 8.536545, 2.398326], [0.733548, 2.246986, 3.064351], [2.193338, 4.680517, 3.894318], [0.731265, 7.032639, 4.583803], [2.19165, 0.734635, 5.11214], [2.182376, 6.629187, 16.968133], [0.736442, 2.203071, 15.733668], [2.226656, 4.577639, 15.136752], [0.720099, 6.988672, 14.504779], [2.168305, 0.66762, 13.819964], [0.713038, 3.136002, 13.033831], [2.169836, 5.567258, 12.411248], [0.712852, 7.962623, 11.787298], [2.17728, 1.636807, 11.001654], [0.704932, 4.117463, 10.385786], [2.214131, 6.60821, 9.714084], [0.737227, 9.015343, 8.905529], [2.181029, 2.656392, 8.240207], [0.735833, 5.100676, 7.677907], [2.192362, 7.479222, 7.005184], [0.737599, 3.108159, 5.784049], [3.650676, 8.982031, 17.66122], [5.107883, 2.694111, 18.155374], [3.650676, 5.045769, 18.857029], [5.108641, 7.472105, 19.702648], [3.650676, 1.194642, 20.356108], [5.110283, 3.620785, 20.94346], [3.650676, 6.017449, 21.727073], [5.108792, 8.444886, 22.420185], [3.650676, 1.287062, 0.331113], [5.109912, 3.702632, 1.029906], [3.650676, 6.103281, 1.802379], [5.107673, 8.536545, 2.398326], [3.650676, 2.250186, 3.061944], [5.108015, 4.680517, 3.894318], [3.650676, 7.033619, 4.579572], [5.109703, 0.734635, 5.11214], [5.118977, 6.629187, 16.968133], [3.650676, 2.177859, 15.726813], [5.074696, 4.577639, 15.136752], [3.650676, 7.085935, 14.572841], [5.133048, 0.66762, 13.819964], [3.650676, 3.095144, 13.035832], [5.131517, 5.567258, 12.411248], [3.650676, 7.99751, 11.795556], [5.124073, 1.636807, 11.001654], [3.650676, 4.098656, 10.375868], [5.087222, 6.60821, 9.714084], [3.650676, 9.050132, 8.901748], [5.120324, 2.656392, 8.240207], [3.650676, 5.099669, 7.677329], [5.108991, 7.479222, 7.005184], [3.650676, 3.097818, 5.79479], [6.571502, 8.98156, 17.655367], [8.025157, 2.703146, 18.146754], [6.565906, 5.042674, 18.855373], [8.025157, 7.471442, 19.69877], [6.568561, 1.194936, 20.354297], [8.025157, 3.620352, 20.944951], [6.567881, 6.018357, 21.725121], [8.025157, 8.445082, 22.420815], [6.567973, 1.282462, 0.336008], [8.025157, 3.702125, 1.031882], [6.566238, 6.105679, 1.800661], [8.025157, 8.535775, 2.405972], [6.567805, 2.246986, 3.064351], [8.025157, 4.681128, 3.888836], [6.570088, 7.032639, 4.583803], [8.025157, 0.73132, 5.130596], [8.025157, 6.611357, 16.964896], [6.564911, 2.203071, 15.733668], [8.025157, 4.585189, 15.076952], [6.581253, 6.988672, 14.504779], [8.025157, 0.670757, 13.848621], [6.588315, 3.136002, 13.033831], [8.025157, 5.561531, 12.411204], [6.588501, 7.962623, 11.787298], [8.025157, 1.614301, 10.978858], [6.596421, 4.117463, 10.385786], [8.025157, 6.556992, 9.767392], [6.564126, 9.015343, 8.905529], [8.025157, 2.61906, 8.199202], [6.56552, 5.100676, 7.677907], [8.025157, 7.463658, 7.031884], [6.563754, 3.108159, 5.784049]]}}, {"cell": "clean Σ11(113) tilt boundary", "k_mesh": [4, 4, 2], "energy_eV": -1263695.1050534805, "stress_GPa": [[1.6013, 0.0228, -0.0602], [0.0228, 1.009, -0.0839], [-0.0602, -0.0839, 0.1366]], "total_site_moment_bohr_magnetons": 0.0, "start_made_by": "relaxation in the learned potential PET-OMat", "start_angstrom": {"symbols": ["Au", "Au", "Au", "Au", "Au", "Au", "Au", "Au", "Au", "Au", "Au", "Au", "Au", "Au", "Au", "Au", "Au", "Au", "Au", "Au", "Au", "Au", "Au", "Au", "Au", "Au", "Au", "Au", "Au", "Au", "Au", "Au", "Au", "Au", "Au", "Au", "Au", "Au", "Au", "Au", "Au", "Au", "Au", "Au", "Au", "Au", "Au", "Au", "Au", "Au", "Au", "Au", "Au", "Au", "Au", "Au", "Au", "Au", "Au", "Au", "Au", "Au", "Au", "Au", "Au", "Au", "Au", "Au", "Au", "Au", "Au", "Au", "Au", "Au", "Au", "Au", "Au", "Au", "Au", "Au", "Au", "Au", "Au", "Au", "Au", "Au", "Au", "Au", "Au", "Au", "Au", "Au", "Au", "Au", "Au", "Au"], "cell": [[8.748961, 0.0, -0.0], [0.0, 9.672341, 0.0], [-1.45816, 0.322411, 20.203903]], "positions": [[1.474496, 0.889188, 15.903014], [1.472455, 3.501271, 17.052538], [0.012107, 1.27836, 18.371809], [0.009896, 3.880504, 19.562474], [2.925532, 1.340649, 0.649553], [2.923322, 3.942793, 1.840217], [1.462973, 1.719882, 3.159488], [1.460933, 4.331966, 4.309012], [0.013176, 3.117841, 14.535569], [1.46879, 0.89803, 13.159774], [1.469209, 3.515287, 12.022887], [0.009664, 1.307419, 10.686783], [2.925765, 3.913735, 9.525243], [1.46622, 1.705866, 8.18914], [1.466639, 4.323123, 7.052253], [2.922253, 2.103312, 5.676458], [2.932656, 5.725358, 15.903014], [2.930615, 8.337442, 17.052538], [1.470267, 6.114531, 18.371809], [1.468057, 8.716675, 19.562474], [4.383692, 6.17682, 0.649553], [4.381482, 8.778964, 1.840217], [2.921134, 6.556053, 3.159488], [2.919093, 9.168136, 4.309012], [1.471336, 7.954012, 14.535569], [2.92695, 5.734201, 13.159774], [2.927369, 8.351458, 12.022887], [1.467824, 6.143589, 10.686783], [4.383925, 8.749905, 9.525243], [2.92438, 6.542037, 8.18914], [2.924799, 9.159294, 7.052253], [4.380413, 6.939483, 5.676458], [4.390816, 0.889188, 15.903014], [4.388776, 3.501271, 17.052538], [2.928428, 1.27836, 18.371809], [2.926217, 3.880504, 19.562474], [5.841853, 1.340649, 0.649553], [5.839642, 3.942793, 1.840217], [4.379294, 1.719882, 3.159488], [4.377253, 4.331966, 4.309012], [2.929496, 3.117841, 14.535569], [4.38511, 0.89803, 13.159774], [4.385529, 3.515287, 12.022887], [2.925984, 1.307419, 10.686783], [5.842086, 3.913735, 9.525243], [4.382541, 1.705866, 8.18914], [4.382959, 4.323123, 7.052253], [5.838574, 2.103312, 5.676458], [5.848977, 5.725358, 15.903014], [5.846936, 8.337442, 17.052538], [4.386588, 6.114531, 18.371809], [4.384377, 8.716675, 19.562474], [7.300013, 6.17682, 0.649553], [7.297802, 8.778964, 1.840217], [5.837454, 6.556053, 3.159488], [5.835413, 9.168136, 4.309012], [4.387656, 7.954012, 14.535569], [5.84327, 5.734201, 13.159774], [5.843689, 8.351458, 12.022887], [4.384144, 6.143589, 10.686783], [7.300246, 8.749905, 9.525243], [5.840701, 6.542037, 8.18914], [5.84112, 9.159294, 7.052253], [7.296734, 6.939483, 5.676458], [7.307137, 0.889188, 15.903014], [7.305096, 3.501271, 17.052538], [5.844748, 1.27836, 18.371809], [5.842537, 3.880504, 19.562474], [0.009212, 1.340649, 0.649553], [0.007001, 3.942793, 1.840217], [7.295614, 1.719882, 3.159488], [7.293574, 4.331966, 4.309012], [5.845817, 3.117841, 14.535569], [7.301431, 0.89803, 13.159774], [7.30185, 3.515287, 12.022887], [5.842305, 1.307419, 10.686783], [0.009445, 3.913735, 9.525243], [7.298861, 1.705866, 8.18914], [7.29928, 4.323123, 7.052253], [0.005933, 2.103312, 5.676458], [0.016336, 5.725358, 15.903014], [0.014295, 8.337442, 17.052538], [7.302908, 6.114531, 18.371809], [7.300698, 8.716675, 19.562474], [1.467372, 6.17682, 0.649553], [1.465161, 8.778964, 1.840217], [0.004813, 6.556053, 3.159488], [0.002772, 9.168136, 4.309012], [7.303977, 7.954012, 14.535569], [0.010629, 5.734201, 13.159774], [0.011048, 8.351458, 12.022887], [7.300465, 6.143589, 10.686783], [1.467605, 8.749905, 9.525243], [0.00806, 6.542037, 8.18914], [0.008479, 9.159294, 7.052253], [1.464093, 6.939483, 5.676458]]}, "relaxed_by_dft_angstrom": {"symbols": ["Au", "Au", "Au", "Au", "Au", "Au", "Au", "Au", "Au", "Au", "Au", "Au", "Au", "Au", "Au", "Au", "Au", "Au", "Au", "Au", "Au", "Au", "Au", "Au", "Au", "Au", "Au", "Au", "Au", "Au", "Au", "Au", "Au", "Au", "Au", "Au", "Au", "Au", "Au", "Au", "Au", "Au", "Au", "Au", "Au", "Au", "Au", "Au", "Au", "Au", "Au", "Au", "Au", "Au", "Au", "Au", "Au", "Au", "Au", "Au", "Au", "Au", "Au", "Au", "Au", "Au", "Au", "Au", "Au", "Au", "Au", "Au", "Au", "Au", "Au", "Au", "Au", "Au", "Au", "Au", "Au", "Au", "Au", "Au", "Au", "Au", "Au", "Au", "Au", "Au", "Au", "Au", "Au", "Au", "Au", "Au"], "cell": [[8.748961, 0.0, 0.0], [0.0, 9.672341, 0.0], [-1.45816, 0.322411, 20.203903]], "positions": [[1.462733, 0.82337, 15.901835], [1.465332, 3.448402, 17.048125], [0.008065, 1.247848, 18.374719], [0.009498, 3.867455, 19.557189], [2.92593, 1.353698, 0.654838], [2.927363, 3.973306, 1.837307], [1.470097, 1.772751, 3.163901], [1.472696, 4.397784, 4.310191], [0.010022, 3.039723, 14.536268], [1.473554, 0.843399, 13.15572], [1.470501, 3.47619, 12.028495], [0.010741, 1.298794, 10.679949], [2.924688, 3.92236, 9.532078], [1.464928, 1.744964, 8.183531], [1.461875, 4.377754, 7.056307], [2.925407, 2.181431, 5.675758], [2.920893, 5.65954, 15.901835], [2.923492, 8.284573, 17.048125], [1.466226, 6.084018, 18.374719], [1.467659, 8.703626, 19.557189], [4.384091, 6.189869, 0.654838], [4.385524, 8.809476, 1.837307], [2.928257, 6.608922, 3.163901], [2.930856, 9.233954, 4.310191], [1.468182, 7.875893, 14.536268], [2.931714, 5.67957, 13.15572], [2.928662, 8.31236, 12.028495], [1.468901, 6.134964, 10.679949], [4.382848, 8.75853, 9.532078], [2.923088, 6.581134, 8.183531], [2.920035, 9.213925, 7.056307], [4.383567, 7.017601, 5.675758], [4.379053, 0.82337, 15.901835], [4.381652, 3.448402, 17.048125], [2.924386, 1.247848, 18.374719], [2.925819, 3.867455, 19.557189], [5.842251, 1.353698, 0.654838], [5.843684, 3.973306, 1.837307], [4.386417, 1.772751, 3.163901], [4.389017, 4.397784, 4.310191], [2.926343, 3.039723, 14.536268], [4.389874, 0.843399, 13.15572], [4.386822, 3.47619, 12.028495], [2.927061, 1.298794, 10.679949], [5.841008, 3.92236, 9.532078], [4.381248, 1.744964, 8.183531], [4.378195, 4.377754, 7.056307], [5.841727, 2.181431, 5.675758], [5.837213, 5.65954, 15.901835], [5.839812, 8.284573, 17.048125], [4.382546, 6.084018, 18.374719], [4.383979, 8.703626, 19.557189], [7.300411, 6.189869, 0.654838], [7.301844, 8.809476, 1.837307], [5.844578, 6.608922, 3.163901], [5.847177, 9.233954, 4.310191], [4.384503, 7.875893, 14.536268], [5.848035, 5.67957, 13.15572], [5.844982, 8.31236, 12.028495], [4.385221, 6.134964, 10.679949], [7.299168, 8.75853, 9.532078], [5.839408, 6.581134, 8.183531], [5.836355, 9.213925, 7.056307], [7.299887, 7.017601, 5.675758], [7.295373, 0.82337, 15.901835], [7.297973, 3.448402, 17.048125], [5.840706, 1.247848, 18.374719], [5.842139, 3.867455, 19.557189], [0.00961, 1.353698, 0.654838], [0.011043, 3.973306, 1.837307], [7.302738, 1.772751, 3.163901], [7.305337, 4.397784, 4.310191], [5.842663, 3.039723, 14.536268], [7.306195, 0.843399, 13.15572], [7.303142, 3.47619, 12.028495], [5.843382, 1.298794, 10.679949], [0.008368, 3.92236, 9.532078], [7.297568, 1.744964, 8.183531], [7.294516, 4.377754, 7.056307], [0.009086, 2.181431, 5.675758], [0.004572, 5.65954, 15.901835], [0.007172, 8.284573, 17.048125], [7.298866, 6.084018, 18.374719], [7.300299, 8.703626, 19.557189], [1.46777, 6.189869, 0.654838], [1.469203, 8.809476, 1.837307], [0.011937, 6.608922, 3.163901], [0.014536, 9.233954, 4.310191], [7.300823, 7.875893, 14.536268], [0.015394, 5.67957, 13.15572], [0.012341, 8.31236, 12.028495], [7.301542, 6.134964, 10.679949], [1.466528, 8.75853, 9.532078], [0.006767, 6.581134, 8.183531], [0.003715, 9.213925, 7.056307], [1.467247, 7.017601, 5.675758]]}}, {"cell": "Σ11(113) tilt boundary with one Os", "site": "in place of one Au, 0.0 Å from site 2, with like sites only 2.92 Å apart, 12 neighbours at 2.82–2.94 Å and the next at 4.13, +1.2 µB", "energy_from_the_grain_eV": 0.006, "dft_version": "0.2.0", "k_mesh": [4, 4, 2], "energy_eV": -1261926.6257910654, "stress_GPa": [[1.7292, 0.0137, -0.0376], [0.0137, 1.3255, -0.0721], [-0.0376, -0.0721, 0.5121]], "total_site_moment_bohr_magnetons": 1.43, "start_made_by": "relaxation in the learned potential PET-OMat", "start_angstrom": {"symbols": ["Au", "Au", "Au", "Au", "Au", "Au", "Au", "Au", "Au", "Au", "Au", "Au", "Au", "Au", "Au", "Au", "Au", "Au", "Au", "Au", "Au", "Au", "Au", "Au", "Au", "Au", "Au", "Au", "Au", "Au", "Au", "Au", "Au", "Au", "Au", "Au", "Au", "Au", "Au", "Au", "Au", "Au", "Au", "Au", "Au", "Au", "Au", "Au", "Au", "Au", "Au", "Au", "Au", "Au", "Au", "Au", "Au", "Au", "Os", "Au", "Au", "Au", "Au", "Au", "Au", "Au", "Au", "Au", "Au", "Au", "Au", "Au", "Au", "Au", "Au", "Au", "Au", "Au", "Au", "Au", "Au", "Au", "Au", "Au", "Au", "Au", "Au", "Au", "Au", "Au", "Au", "Au", "Au", "Au", "Au", "Au"], "cell": [[8.748961, 0.0, 0.0], [0.0, 9.672341, 0.0], [-1.45816, 0.322411, 20.203903]], "positions": [[1.462133, 0.781712, 15.885924], [1.462478, 3.418817, 17.040669], [0.01172, 1.230588, 18.368852], [0.008038, 3.859416, 19.558964], [2.924485, 1.353973, 0.655861], [2.926576, 3.984058, 1.839878], [1.469288, 1.790659, 3.169757], [1.473751, 4.424459, 4.318587], [-0.001767, 2.968557, 14.53], [1.474849, 0.794743, 13.133317], [1.474627, 3.450781, 12.031207], [0.029423, 1.347975, 10.66657], [2.946409, 3.988841, 9.552832], [1.471153, 1.796952, 8.18256], [1.464203, 4.423833, 7.069389], [2.926006, 2.209257, 5.685984], [2.91855, 5.627581, 15.906686], [2.93541, 8.25735, 17.016311], [1.465529, 6.068969, 18.379874], [1.469574, 8.696986, 19.541592], [4.384813, 6.19618, 0.656035], [4.38017, 8.82072, 1.846741], [2.929292, 6.630368, 3.169156], [2.923848, 9.25916, 4.33356], [1.467797, 7.824915, 14.523249], [2.915019, 5.622004, 13.166844], [2.957319, 8.285643, 12.02722], [1.472857, 6.159519, 10.696395], [4.403383, 8.783949, 9.580252], [2.932267, 6.619534, 8.204007], [2.93669, 9.243674, 7.092207], [4.379505, 7.044932, 5.681217], [4.383599, 0.808489, 15.899918], [4.379458, 3.431337, 17.049902], [2.921134, 1.229913, 18.368442], [2.926007, 3.858087, 19.558528], [5.840498, 1.35511, 0.658716], [5.84371, 3.983264, 1.842055], [4.384528, 1.787995, 3.172456], [4.388715, 4.418404, 4.315282], [2.937083, 2.96919, 14.528665], [4.418862, 0.772505, 13.139397], [4.398832, 3.458036, 12.049965], [2.918162, 1.34664, 10.668003], [5.846211, 3.926694, 9.559023], [4.388466, 1.776745, 8.198557], [4.376522, 4.403051, 7.065083], [5.842227, 2.207295, 5.688673], [5.831863, 5.655299, 15.908309], [5.84003, 8.273899, 17.044093], [4.379655, 6.079043, 18.374236], [4.381795, 8.702612, 19.559581], [7.300208, 6.198226, 0.656006], [7.3028, 8.822055, 1.849897], [5.845194, 6.62872, 3.169291], [5.844025, 9.255759, 4.323781], [4.408407, 7.862584, 14.480635], [5.851577, 5.714845, 13.15009], [5.846455, 8.302367, 12.010578], [4.41591, 6.178613, 10.711407], [7.286244, 8.784775, 9.581614], [5.841077, 6.590216, 8.165017], [5.842187, 9.23821, 7.07762], [7.304052, 7.045901, 5.682829], [7.289343, 0.807781, 15.900044], [7.294063, 3.43058, 17.050345], [5.840578, 1.240314, 18.376095], [5.842002, 3.867302, 19.562159], [0.007695, 1.356901, 0.657814], [0.011552, 3.985399, 1.844227], [7.302417, 1.788996, 3.175306], [7.304912, 4.419751, 4.316798], [5.841546, 3.060416, 14.532727], [7.280697, 0.771647, 13.139148], [7.299989, 3.458813, 12.051224], [5.848271, 1.280491, 10.708039], [-0.004296, 3.990041, 9.553155], [7.301908, 1.776745, 8.197626], [7.30058, 4.403492, 7.066035], [0.012079, 2.210665, 5.687641], [-0.005491, 5.628, 15.907254], [-0.003443, 8.25777, 17.018888], [7.301007, 6.078648, 18.376047], [7.30316, 8.703218, 19.558712], [1.46698, 6.198182, 0.659633], [1.470078, 8.821663, 1.844755], [0.011735, 6.632857, 3.173144], [0.014862, 9.261065, 4.335742], [7.277785, 7.861983, 14.480684], [0.040309, 5.62251, 13.167208], [-0.010584, 8.285879, 12.027419], [7.276839, 6.180248, 10.712494], [1.470974, 8.794961, 9.553721], [0.001638, 6.6194, 8.206013], [-0.00101, 9.2431, 7.094482], [1.467215, 7.054797, 5.692107]]}, "relaxed_by_dft_angstrom": {"symbols": ["Au", "Au", "Au", "Au", "Au", "Au", "Au", "Au", "Au", "Au", "Au", "Au", "Au", "Au", "Au", "Au", "Au", "Au", "Au", "Au", "Au", "Au", "Au", "Au", "Au", "Au", "Au", "Au", "Au", "Au", "Au", "Au", "Au", "Au", "Au", "Au", "Au", "Au", "Au", "Au", "Au", "Au", "Au", "Au", "Au", "Au", "Au", "Au", "Au", "Au", "Au", "Au", "Au", "Au", "Au", "Au", "Au", "Au", "Os", "Au", "Au", "Au", "Au", "Au", "Au", "Au", "Au", "Au", "Au", "Au", "Au", "Au", "Au", "Au", "Au", "Au", "Au", "Au", "Au", "Au", "Au", "Au", "Au", "Au", "Au", "Au", "Au", "Au", "Au", "Au", "Au", "Au", "Au", "Au", "Au", "Au"], "cell": [[8.748961, 0.0, 0.0], [0.0, 9.672341, 0.0], [-1.45816, 0.322411, 20.203903]], "positions": [[1.466168, 0.796853, 15.901401], [1.466009, 3.428928, 17.046693], [0.007192, 1.231057, 18.372152], [0.00638, 3.858092, 19.558503], [2.924064, 1.356549, 0.656443], [2.924668, 3.986817, 1.843674], [1.4677, 1.794508, 3.170154], [1.470952, 4.430306, 4.318957], [0.006508, 2.992514, 14.529315], [1.473418, 0.808999, 13.147393], [1.472211, 3.455638, 12.02778], [0.024038, 1.328484, 10.679299], [2.940159, 3.966134, 9.547765], [1.470229, 1.776438, 8.188111], [1.467434, 4.409268, 7.067277], [2.927992, 2.204355, 5.685405], [2.924234, 5.64026, 15.904768], [2.934764, 8.260123, 17.032344], [1.463993, 6.070404, 18.382779], [1.467292, 8.696224, 19.552488], [4.386042, 6.194388, 0.654971], [4.381473, 8.821094, 1.846811], [2.928347, 6.638086, 3.166931], [2.922406, 9.265309, 4.332541], [1.469815, 7.843243, 14.532417], [2.912566, 5.63881, 13.163773], [2.952762, 8.295526, 12.025166], [1.470252, 6.151014, 10.694681], [4.407715, 8.768881, 9.574408], [2.933256, 6.60294, 8.202605], [2.94084, 9.232273, 7.092172], [4.38438, 7.041863, 5.679841], [4.38755, 0.815877, 15.905897], [4.382595, 3.433248, 17.049616], [2.923421, 1.230938, 18.373336], [2.923189, 3.85717, 19.562906], [5.842131, 1.351687, 0.655497], [5.841951, 3.981335, 1.841103], [4.384357, 1.791046, 3.167615], [4.38597, 4.422303, 4.31331], [2.933424, 2.994231, 14.530086], [4.416825, 0.786996, 13.150269], [4.394021, 3.465593, 12.041867], [2.919108, 1.326203, 10.677882], [5.845087, 3.919771, 9.552057], [4.385856, 1.767278, 8.202808], [4.381738, 4.394446, 7.062698], [5.845012, 2.207453, 5.684612], [5.839012, 5.651707, 15.894168], [5.838515, 8.265471, 17.040193], [4.380388, 6.067658, 18.370481], [4.382683, 8.693366, 19.55944], [7.300195, 6.190884, 0.654499], [7.304087, 8.819197, 1.844732], [5.845566, 6.630001, 3.166871], [5.843376, 9.25791, 4.317122], [4.408319, 7.883749, 14.483671], [5.848144, 5.730416, 13.141639], [5.84558, 8.312593, 12.011813], [4.41194, 6.1693, 10.708413], [7.28512, 8.772365, 9.579159], [5.842232, 6.587248, 8.16659], [5.845148, 9.241192, 7.073646], [7.303365, 7.044649, 5.685029], [7.293516, 0.815039, 15.905398], [7.297138, 3.433771, 17.044284], [5.840545, 1.23729, 18.379063], [5.842217, 3.863756, 19.561633], [0.009212, 1.354813, 0.657471], [0.011558, 3.985712, 1.844847], [7.301927, 1.792384, 3.167449], [7.303397, 4.422238, 4.315234], [5.842542, 3.058093, 14.524059], [7.275556, 0.788909, 13.148796], [7.296334, 3.466593, 12.043516], [5.844205, 1.274178, 10.715618], [-0.000797, 3.966238, 9.549391], [7.302031, 1.767813, 8.204486], [7.304713, 4.395788, 7.063169], [0.012209, 2.204702, 5.687091], [0.00463, 5.640687, 15.901705], [-0.00048, 8.260228, 17.031391], [7.299916, 6.070345, 18.369958], [7.298295, 8.693936, 19.55273], [1.46468, 6.195414, 0.658908], [1.468144, 8.821489, 1.840617], [0.009593, 6.636555, 3.172986], [0.013202, 9.264575, 4.331247], [7.275952, 7.885849, 14.488593], [0.032798, 5.638467, 13.161933], [-0.010788, 8.295954, 12.033096], [7.278186, 6.172567, 10.705734], [1.469235, 8.777836, 9.551706], [0.005393, 6.604096, 8.202182], [-0.000695, 9.234519, 7.092405], [1.470747, 7.057108, 5.691295]]}}, {"cell": "Σ11(113) tilt boundary with one Os", "site": "in place of one Au, 0.0 Å from site 1, with like sites only 2.75 Å apart, 11 neighbours at 2.70–2.92 Å and the next at 4.05, +1.4 µB", "energy_from_the_grain_eV": 0.132, "dft_version": "0.2.0", "k_mesh": [4, 4, 2], "energy_eV": -1261926.5031855265, "stress_GPa": [[1.6906, 0.0036, -0.0279], [0.0036, 1.3467, -0.14], [-0.0279, -0.14, 0.3728]], "total_site_moment_bohr_magnetons": 1.56, "start_made_by": "relaxation in the learned potential PET-OMat", "start_angstrom": {"symbols": ["Au", "Au", "Au", "Au", "Au", "Au", "Au", "Au", "Au", "Au", "Au", "Au", "Au", "Au", "Au", "Au", "Au", "Au", "Au", "Au", "Au", "Au", "Au", "Au", "Au", "Au", "Au", "Au", "Au", "Au", "Au", "Au", "Au", "Au", "Au", "Au", "Au", "Au", "Au", "Au", "Au", "Au", "Au", "Au", "Au", "Au", "Au", "Au", "Au", "Au", "Au", "Au", "Au", "Au", "Au", "Au", "Au", "Au", "Au", "Au", "Au", "Au", "Au", "Au", "Au", "Au", "Au", "Au", "Au", "Au", "Au", "Os", "Au", "Au", "Au", "Au", "Au", "Au", "Au", "Au", "Au", "Au", "Au", "Au", "Au", "Au", "Au", "Au", "Au", "Au", "Au", "Au", "Au", "Au", "Au", "Au"], "cell": [[8.748961, 0.0, 0.0], [0.0, 9.672341, 0.0], [-1.45816, 0.322411, 20.203903]], "positions": [[1.459023, 0.80349, 15.910287], [1.45982, 3.416742, 17.084149], [0.007607, 1.213818, 18.389047], [0.000429, 3.826631, 19.600896], [2.923941, 1.293935, 0.671304], [2.927153, 3.938151, 1.879533], [1.492292, 1.745773, 3.165118], [1.429655, 4.414859, 4.342721], [0.009389, 3.030747, 14.544742], [1.470949, 0.850413, 13.162189], [1.473081, 3.490001, 12.031128], [0.019004, 1.336774, 10.677483], [2.92978, 3.954395, 9.546177], [1.465596, 1.802047, 8.1714], [1.484382, 4.452103, 7.086685], [2.929164, 2.238777, 5.673456], [2.910808, 5.629802, 15.907277], [2.918425, 8.253989, 17.053072], [1.464188, 6.040455, 18.389277], [1.46736, 8.655062, 19.569367], [4.383183, 6.139528, 0.672641], [4.396291, 8.743768, 1.855356], [2.930857, 6.576227, 3.200047], [2.93022, 9.233478, 4.310445], [1.46458, 7.864077, 14.541938], [2.936074, 5.682754, 13.159012], [2.929371, 8.327267, 12.033801], [1.470115, 6.164756, 10.684737], [4.392428, 8.805483, 9.531391], [2.927118, 6.660303, 8.208373], [2.927906, 9.293752, 7.057045], [4.377666, 7.086911, 5.699749], [4.374193, 0.803717, 15.910334], [4.3769, 3.420593, 17.061887], [2.921407, 1.214364, 18.389984], [2.931359, 3.826658, 19.600937], [5.838406, 1.314315, 0.667769], [5.854462, 3.94497, 1.87395], [4.366955, 1.744766, 3.165348], [4.439504, 4.413966, 4.341365], [2.921006, 3.027983, 14.549812], [4.391392, 0.851448, 13.161371], [4.391622, 3.490656, 12.027338], [2.932112, 1.323733, 10.682955], [5.863019, 3.973193, 9.511534], [4.397053, 1.80183, 8.17], [4.362774, 4.453009, 7.085606], [5.866018, 2.27842, 5.642244], [5.82963, 5.637112, 15.903229], [5.836634, 8.258511, 17.050414], [4.374717, 6.047183, 18.375658], [4.379709, 8.667178, 19.560248], [7.299433, 6.172575, 0.629044], [7.301807, 8.797282, 1.848219], [5.866085, 6.568673, 3.178038], [5.856399, 9.243756, 4.307109], [4.380832, 7.866962, 14.540048], [5.852488, 5.686078, 13.154109], [5.846466, 8.331154, 12.02922], [4.391733, 6.16522, 10.682447], [7.303685, 8.80885, 9.527516], [5.855896, 6.638508, 8.182568], [5.85756, 9.280903, 7.04311], [7.300965, 6.972659, 5.640506], [7.293086, 0.803907, 15.906591], [7.293158, 3.418554, 17.058512], [5.839655, 1.215426, 18.383969], [5.841705, 3.834287, 19.571328], [0.010197, 1.313743, 0.667745], [0.000723, 3.944735, 1.874853], [7.304299, 1.806866, 3.176273], [7.309392, 4.419967, 4.237513], [5.837732, 3.033389, 14.536761], [7.305213, 0.85491, 13.15529], [7.307782, 3.494035, 12.024985], [5.84554, 1.337631, 10.676541], [-0.00162, 3.972724, 9.513988], [7.305525, 1.814723, 8.182187], [7.298733, 4.42991, 6.953071], [-0.007179, 2.276996, 5.641787], [-0.001862, 5.629991, 15.908708], [0.004911, 8.254174, 17.052207], [7.302251, 6.045933, 18.376258], [7.304364, 8.666889, 19.560099], [1.467189, 6.139695, 0.673124], [1.458273, 8.743847, 1.855374], [-0.004467, 6.56865, 3.177792], [0.005796, 9.243659, 4.308407], [7.297398, 7.869096, 14.538435], [0.019083, 5.685417, 13.159554], [0.012254, 8.330645, 12.031434], [7.307058, 6.171434, 10.679085], [1.46613, 8.804667, 9.532964], [-0.000952, 6.638946, 8.182412], [-0.000511, 9.282317, 7.045029], [1.475372, 7.085946, 5.699997]]}, "relaxed_by_dft_angstrom": {"symbols": ["Au", "Au", "Au", "Au", "Au", "Au", "Au", "Au", "Au", "Au", "Au", "Au", "Au", "Au", "Au", "Au", "Au", "Au", "Au", "Au", "Au", "Au", "Au", "Au", "Au", "Au", "Au", "Au", "Au", "Au", "Au", "Au", "Au", "Au", "Au", "Au", "Au", "Au", "Au", "Au", "Au", "Au", "Au", "Au", "Au", "Au", "Au", "Au", "Au", "Au", "Au", "Au", "Au", "Au", "Au", "Au", "Au", "Au", "Au", "Au", "Au", "Au", "Au", "Au", "Au", "Au", "Au", "Au", "Au", "Au", "Au", "Os", "Au", "Au", "Au", "Au", "Au", "Au", "Au", "Au", "Au", "Au", "Au", "Au", "Au", "Au", "Au", "Au", "Au", "Au", "Au", "Au", "Au", "Au", "Au", "Au"], "cell": [[8.748961, 0.0, 0.0], [0.0, 9.672341, 0.0], [-1.45816, 0.322411, 20.203903]], "positions": [[1.463613, 0.798744, 15.905552], [1.462518, 3.416727, 17.06609], [0.006696, 1.221134, 18.385577], [-0.001158, 3.843372, 19.588721], [2.925444, 1.321723, 0.663604], [2.925093, 3.950666, 1.865248], [1.483831, 1.748791, 3.164979], [1.42826, 4.393792, 4.329904], [0.01215, 3.032148, 14.540265], [1.469885, 0.855873, 13.157551], [1.471395, 3.497305, 12.026006], [0.015136, 1.340884, 10.683518], [2.929702, 3.962004, 9.539207], [1.46482, 1.792707, 8.174827], [1.493823, 4.439111, 7.075015], [2.930556, 2.210794, 5.672235], [2.917753, 5.631969, 15.900721], [2.920005, 8.25293, 17.060071], [1.463822, 6.046339, 18.380945], [1.46561, 8.674632, 19.573174], [4.381038, 6.160677, 0.66548], [4.392862, 8.765, 1.856749], [2.928535, 6.576552, 3.190038], [2.929458, 9.227557, 4.307848], [1.468121, 7.869308, 14.538254], [2.931032, 5.690607, 13.15406], [2.929418, 8.335799, 12.02823], [1.468053, 6.172296, 10.681556], [4.393446, 8.803572, 9.529025], [2.929443, 6.653849, 8.202097], [2.928137, 9.274491, 7.05213], [4.381332, 7.062363, 5.689096], [4.379281, 0.794913, 15.909065], [4.37753, 3.416422, 17.059585], [2.922055, 1.222603, 18.384004], [2.929654, 3.84343, 19.589218], [5.838405, 1.333774, 0.672268], [5.865167, 3.967733, 1.863957], [4.373413, 1.750158, 3.166037], [4.432223, 4.394819, 4.325367], [2.925992, 3.031534, 14.540945], [4.390937, 0.851668, 13.159008], [4.389449, 3.493431, 12.026921], [2.929677, 1.330515, 10.67749], [5.854967, 3.974318, 9.518227], [4.392304, 1.79304, 8.176055], [4.361749, 4.438839, 7.071978], [5.867503, 2.251451, 5.665207], [5.836786, 5.631003, 15.905754], [5.837729, 8.251254, 17.060006], [4.374201, 6.04991, 18.375], [4.376586, 8.682263, 19.568871], [7.298907, 6.191011, 0.621964], [7.30206, 8.80729, 1.853489], [5.871883, 6.56071, 3.176362], [5.85567, 9.2326, 4.308518], [4.383617, 7.867438, 14.54199], [5.846686, 5.688238, 13.157818], [5.846108, 8.331479, 12.030726], [4.389676, 6.170245, 10.68439], [7.30325, 8.810304, 9.531009], [5.853709, 6.62825, 8.188566], [5.856274, 9.263531, 7.045536], [7.303729, 6.958869, 5.654515], [7.296405, 0.792086, 15.908417], [7.298962, 3.413233, 17.0555], [5.838984, 1.214929, 18.386118], [5.840577, 3.837728, 19.563339], [0.011945, 1.332929, 0.67259], [-0.01224, 3.966813, 1.867038], [7.302622, 1.810629, 3.185213], [7.305259, 4.38624, 4.290398], [5.840254, 3.030474, 14.544215], [7.302922, 0.855982, 13.158074], [7.30276, 3.497137, 12.033337], [5.843455, 1.339375, 10.681667], [0.002423, 3.971961, 9.520439], [7.303181, 1.806436, 8.191442], [7.303933, 4.426562, 6.989687], [-0.006591, 2.248275, 5.664354], [0.003467, 5.632808, 15.904263], [0.009191, 8.253771, 17.058047], [7.30134, 6.050234, 18.375378], [7.302808, 8.681118, 19.565823], [1.468261, 6.160734, 0.665141], [1.460285, 8.763884, 1.85703], [-0.013839, 6.559299, 3.176298], [0.00317, 9.231864, 4.308299], [7.300871, 7.867376, 14.5402], [0.01608, 5.689925, 13.158349], [0.011956, 8.335122, 12.02904], [7.304844, 6.17236, 10.686596], [1.465437, 8.806376, 9.528866], [0.002854, 6.628782, 8.188474], [-0.000483, 9.262458, 7.045431], [1.478204, 7.061946, 5.689354]]}}, {"cell": "Σ11(113) tilt boundary with one Os", "site": "in place of one Au, 0.0 Å from site 3, with like sites only 2.92 Å apart, 12 neighbours at 2.87–2.94 Å and the next at 4.17, +1.4 µB", "energy_from_the_grain_eV": 0.211, "dft_version": "0.2.0", "k_mesh": [4, 4, 2], "energy_eV": -1261926.422548412, "stress_GPa": [[1.7806, 0.0125, -0.0327], [0.0125, 1.315, -0.0929], [-0.0327, -0.0929, 0.4479]], "total_site_moment_bohr_magnetons": 1.53, "start_made_by": "relaxation in the learned potential PET-OMat", "start_angstrom": {"symbols": ["Au", "Au", "Au", "Au", "Au", "Au", "Au", "Au", "Au", "Au", "Au", "Au", "Au", "Au", "Au", "Au", "Au", "Au", "Au", "Au", "Au", "Au", "Au", "Au", "Au", "Au", "Au", "Au", "Au", "Au", "Au", "Os", "Au", "Au", "Au", "Au", "Au", "Au", "Au", "Au", "Au", "Au", "Au", "Au", "Au", "Au", "Au", "Au", "Au", "Au", "Au", "Au", "Au", "Au", "Au", "Au", "Au", "Au", "Au", "Au", "Au", "Au", "Au", "Au", "Au", "Au", "Au", "Au", "Au", "Au", "Au", "Au", "Au", "Au", "Au", "Au", "Au", "Au", "Au", "Au", "Au", "Au", "Au", "Au", "Au", "Au", "Au", "Au", "Au", "Au", "Au", "Au", "Au", "Au", "Au", "Au"], "cell": [[8.748961, 0.0, 0.0], [0.0, 9.672341, 0.0], [-1.45816, 0.322411, 20.203903]], "positions": [[1.467866, 0.823423, 15.909189], [1.463597, 3.453214, 17.056298], [0.009798, 1.24869, 18.380241], [0.009127, 3.872158, 19.569733], [2.922266, 1.369408, 0.660872], [2.929524, 3.989983, 1.853468], [1.481349, 1.742254, 3.178805], [1.460067, 4.366062, 4.312496], [0.009274, 3.040686, 14.541319], [1.470506, 0.847401, 13.16193], [1.472833, 3.480116, 12.027072], [0.01244, 1.291703, 10.681323], [2.930823, 3.940379, 9.52608], [1.480356, 1.715249, 8.178483], [1.454534, 4.349247, 7.066482], [2.927447, 2.20789, 5.679448], [2.917734, 5.662493, 15.904003], [2.927242, 8.285286, 17.054541], [1.465241, 6.086964, 18.385669], [1.466745, 8.707689, 19.559985], [4.385022, 6.208089, 0.676134], [4.384531, 8.848221, 1.818508], [2.944905, 6.630476, 3.217991], [2.959607, 9.229695, 4.325883], [1.469228, 7.873637, 14.536577], [2.933278, 5.685222, 13.151438], [2.926687, 8.320388, 12.03376], [1.481556, 6.142, 10.651494], [4.385362, 8.795175, 9.561924], [2.943153, 6.603854, 8.139244], [2.953308, 9.211003, 7.051656], [4.380244, 7.11359, 5.681911], [4.383601, 0.824642, 15.907169], [4.38118, 3.451891, 17.054441], [2.927201, 1.256162, 18.381137], [2.925985, 3.879795, 19.567989], [5.844701, 1.368973, 0.661212], [5.842136, 3.989525, 1.853645], [4.3839, 1.832295, 3.181273], [4.387642, 4.484863, 4.341379], [2.923953, 3.046149, 14.539434], [4.388208, 0.855627, 13.158639], [4.38909, 3.488137, 12.026437], [2.926167, 1.316626, 10.681857], [5.843837, 3.938868, 9.52542], [4.383802, 1.804485, 8.173431], [4.383496, 4.460575, 7.03348], [5.837181, 2.207579, 5.678973], [5.835288, 5.658782, 15.905526], [5.842968, 8.279154, 17.059211], [4.384193, 6.08739, 18.38544], [4.390508, 8.70754, 19.563525], [7.292031, 6.192615, 0.69489], [7.296906, 8.805002, 1.853104], [5.827457, 6.631117, 3.22028], [5.813016, 9.230376, 4.324859], [4.386319, 7.880171, 14.539666], [5.85282, 5.68478, 13.151721], [5.849641, 8.318408, 12.035067], [4.388926, 6.154687, 10.669238], [7.295799, 8.756044, 9.525784], [5.824869, 6.602116, 8.138703], [5.805741, 9.208283, 7.050143], [7.258916, 6.988185, 5.680695], [7.299463, 0.817917, 15.90813], [7.296496, 3.448207, 17.05311], [5.845117, 1.248397, 18.380701], [5.842273, 3.871943, 19.568802], [0.009291, 1.345186, 0.663591], [0.010748, 3.956209, 1.84649], [7.288013, 1.741689, 3.178953], [7.316226, 4.366495, 4.312488], [5.841179, 3.044155, 14.537763], [7.305194, 0.846093, 13.161574], [7.304895, 3.479682, 12.027183], [5.848327, 1.315006, 10.681508], [0.012866, 3.907113, 9.536472], [7.286692, 1.712181, 8.178185], [7.313351, 4.344593, 7.066889], [0.008465, 2.139423, 5.681687], [-0.000162, 5.656452, 15.899173], [0.010673, 8.276987, 17.053319], [7.300022, 6.080131, 18.398341], [7.304008, 8.69602, 19.570815], [1.477222, 6.193478, 0.693973], [1.474923, 8.805973, 1.853253], [0.012234, 6.591868, 3.193265], [0.011098, 9.204361, 4.320127], [7.301648, 7.8715, 14.540474], [0.018104, 5.68143, 13.138115], [0.013551, 8.311219, 12.025131], [7.296443, 6.141453, 10.650501], [1.473951, 8.757388, 9.526487], [0.009688, 6.565862, 8.165287], [0.005109, 9.184853, 7.055857], [1.506051, 6.989851, 5.680694]]}, "relaxed_by_dft_angstrom": {"symbols": ["Au", "Au", "Au", "Au", "Au", "Au", "Au", "Au", "Au", "Au", "Au", "Au", "Au", "Au", "Au", "Au", "Au", "Au", "Au", "Au", "Au", "Au", "Au", "Au", "Au", "Au", "Au", "Au", "Au", "Au", "Au", "Os", "Au", "Au", "Au", "Au", "Au", "Au", "Au", "Au", "Au", "Au", "Au", "Au", "Au", "Au", "Au", "Au", "Au", "Au", "Au", "Au", "Au", "Au", "Au", "Au", "Au", "Au", "Au", "Au", "Au", "Au", "Au", "Au", "Au", "Au", "Au", "Au", "Au", "Au", "Au", "Au", "Au", "Au", "Au", "Au", "Au", "Au", "Au", "Au", "Au", "Au", "Au", "Au", "Au", "Au", "Au", "Au", "Au", "Au", "Au", "Au", "Au", "Au", "Au", "Au"], "cell": [[8.748961, 0.0, 0.0], [0.0, 9.672341, 0.0], [-1.45816, 0.322411, 20.203903]], "positions": [[1.466867, 0.822221, 15.908703], [1.46381, 3.447844, 17.059046], [0.006644, 1.2484, 18.385095], [0.007084, 3.874927, 19.570794], [2.923144, 1.367334, 0.664169], [2.926232, 3.985582, 1.855157], [1.480372, 1.756061, 3.181242], [1.459357, 4.387161, 4.314968], [0.011374, 3.046906, 14.541456], [1.468121, 0.845215, 13.159279], [1.469851, 3.4831, 12.026696], [0.012831, 1.303842, 10.676184], [2.927989, 3.932308, 9.524312], [1.480545, 1.724729, 8.178038], [1.457211, 4.362854, 7.064557], [2.928782, 2.196927, 5.679749], [2.923871, 5.655944, 15.909212], [2.927224, 8.28203, 17.05597], [1.465198, 6.085186, 18.385551], [1.464965, 8.705513, 19.565296], [4.386594, 6.197378, 0.668412], [4.384779, 8.840214, 1.820291], [2.949023, 6.626635, 3.19945], [2.960463, 9.216341, 4.325988], [1.470306, 7.879078, 14.539179], [2.927757, 5.680225, 13.159386], [2.925553, 8.313404, 12.029416], [1.479508, 6.147981, 10.659851], [4.385404, 8.786825, 9.558348], [2.945224, 6.596341, 8.149403], [2.957344, 9.195067, 7.050319], [4.382028, 7.037851, 5.67896], [4.38526, 0.823947, 15.90777], [4.386193, 3.44582, 17.058399], [2.923722, 1.24889, 18.380977], [2.924651, 3.870755, 19.567883], [5.845679, 1.36607, 0.659391], [5.844096, 3.98375, 1.854419], [4.386371, 1.814858, 3.183751], [4.38607, 4.463019, 4.338133], [2.925682, 3.038696, 14.541692], [4.38665, 0.844248, 13.159089], [4.386586, 3.480391, 12.029657], [2.924457, 1.312025, 10.685947], [5.844078, 3.933836, 9.524351], [4.384121, 1.784444, 8.17342], [4.386087, 4.437657, 7.036309], [5.842123, 2.197435, 5.681007], [5.840392, 5.659767, 15.905007], [5.841076, 8.284199, 17.057044], [4.385145, 6.082984, 18.382534], [4.386562, 8.706877, 19.56388], [7.291337, 6.201508, 0.68306], [7.298339, 8.815865, 1.851319], [5.824863, 6.623882, 3.204484], [5.81231, 9.213864, 4.323112], [4.384123, 7.877362, 14.538614], [5.849403, 5.682608, 13.153546], [5.846818, 8.314993, 12.03014], [4.384507, 6.142608, 10.675278], [7.297527, 8.766645, 9.522938], [5.821323, 6.598365, 8.154863], [5.807945, 9.196358, 7.047335], [7.258285, 7.002311, 5.684307], [7.300312, 0.823448, 15.904541], [7.299575, 3.449435, 17.054498], [5.845574, 1.249184, 18.381347], [5.843526, 3.873469, 19.570528], [0.009889, 1.357413, 0.669544], [0.010172, 3.976082, 1.846901], [7.28926, 1.754124, 3.180889], [7.314873, 4.383642, 4.315594], [5.845173, 3.04369, 14.535615], [7.305162, 0.847515, 13.155086], [7.306075, 3.483075, 12.025205], [5.845882, 1.313341, 10.682917], [0.011862, 3.926182, 9.53432], [7.288952, 1.723879, 8.17869], [7.314349, 4.362592, 7.065544], [0.010915, 2.155487, 5.682277], [0.00762, 5.661217, 15.904579], [0.008842, 8.282725, 17.0556], [7.298106, 6.085508, 18.388785], [7.301333, 8.701132, 19.569916], [1.476725, 6.201097, 0.682852], [1.472388, 8.815481, 1.854287], [0.008952, 6.608627, 3.183743], [0.010425, 9.219557, 4.318739], [7.301835, 7.880219, 14.540226], [0.015181, 5.685554, 13.147458], [0.011054, 8.313988, 12.024764], [7.294413, 6.148947, 10.660812], [1.472309, 8.765597, 9.524493], [0.010867, 6.582373, 8.172352], [0.010022, 9.199708, 7.053774], [1.50743, 7.00385, 5.676055]]}}, {"cell": "clean Σ5(100) twist boundary", "k_mesh": [4, 4, 2], "energy_eV": -1316346.947718376, "stress_GPa": [[1.8846, -0.038, -0.0541], [-0.038, 1.7833, 0.018], [-0.0541, 0.018, 0.1908]], "total_site_moment_bohr_magnetons": 0.0, "start_made_by": "relaxation in the learned potential PET-OMat", "start_angstrom": {"symbols": ["Au", "Au", "Au", "Au", "Au", "Au", "Au", "Au", "Au", "Au", "Au", "Au", "Au", "Au", "Au", "Au", "Au", "Au", "Au", "Au", "Au", "Au", "Au", "Au", "Au", "Au", "Au", "Au", "Au", "Au", "Au", "Au", "Au", "Au", "Au", "Au", "Au", "Au", "Au", "Au", "Au", "Au", "Au", "Au", "Au", "Au", "Au", "Au", "Au", "Au", "Au", "Au", "Au", "Au", "Au", "Au", "Au", "Au", "Au", "Au", "Au", "Au", "Au", "Au", "Au", "Au", "Au", "Au", "Au", "Au", "Au", "Au", "Au", "Au", "Au", "Au", "Au", "Au", "Au", "Au", "Au", "Au", "Au", "Au", "Au", "Au", "Au", "Au", "Au", "Au", "Au", "Au", "Au", "Au", "Au", "Au", "Au", "Au", "Au", "Au"], "cell": [[8.748961, -2.91632, 0.0], [2.91632, 8.748961, 0.0], [1.749792, -0.583264, 21.268301]], "positions": [[10.52832, 2.248546, 17.20622], [4.685574, 2.324675, 16.860195], [4.673985, 5.31329, 17.206249], [7.675675, 2.337467, 17.205697], [10.43812, -0.601266, 17.205359], [11.928068, 3.802462, 19.191777], [6.127068, 3.735578, 19.197805], [9.05504, 0.870618, 19.289798], [3.24663, 0.924336, 19.188972], [3.276237, 3.7679, 19.193999], [0.018773, 0.001207, 0.010574], [10.527249, -0.582976, 21.277035], [10.520151, 2.338549, 21.267928], [2.93247, 2.913242, 0.02152], [2.925372, 5.834768, 0.012413], [1.524553, 1.449329, 2.097671], [10.176384, 1.483891, 2.09545], [10.205991, 4.327455, 2.100476], [4.397581, 4.381173, 1.99965], [7.325553, 1.516214, 2.091643], [2.9243, 3.003246, 4.083229], [3.014501, 5.853057, 4.08409], [5.776946, 2.914324, 4.083752], [8.778636, -0.061499, 4.0832], [8.767047, 2.927117, 4.429254], [2.695462, 1.97962, 14.71824], [10.855504, 3.252784, 14.71735], [4.333188, 4.31359, 14.71738], [6.668658, 2.67314, 14.717902], [9.053063, 0.868845, 15.063404], [4.685056, 2.32728, 12.633801], [4.145741, 6.396571, 12.731822], [9.364015, -1.114792, 12.734627], [8.74641, 2.862464, 12.725794], [11.046468, 1.177823, 12.729601], [9.642631, -3.206745, 10.644724], [9.058894, 0.871101, 10.633778], [2.635133, 2.047729, 10.646564], [10.817488, 3.204062, 10.642885], [4.393726, 4.380691, 10.655671], [8.767564, 2.924512, 8.655648], [2.406153, 4.073968, 8.559848], [4.706211, 2.389328, 8.563655], [4.088606, 6.366584, 8.554822], [9.30688, -1.14478, 8.557627], [10.757159, 3.272172, 6.571209], [4.399557, 4.382946, 6.226045], [6.783963, 2.578652, 6.571547], [9.119432, 0.938202, 6.572069], [2.597117, 1.999008, 6.572098], [4.695679, -0.667775, 17.20622], [10.518215, 5.240995, 16.860195], [7.590305, -0.519351, 17.206249], [1.843034, -0.578853, 17.205697], [7.521799, 5.231375, 17.205359], [6.095427, 0.886142, 19.191777], [9.043388, -2.097063, 19.197805], [6.138719, 6.703259, 19.289798], [9.079271, 3.840657, 19.188972], [9.108878, 6.684221, 19.193999], [5.851414, 2.917528, 0.010574], [7.610928, 5.249665, 21.277035], [4.68751, -0.577771, 21.267928], [8.765111, 5.829563, 0.02152], [5.841692, 0.002127, 0.012413], [7.357194, 4.36565, 2.097671], [4.343743, -1.432429, 2.09545], [4.37335, 1.411135, 2.100476], [7.313901, -1.451468, 1.99965], [4.409232, 7.348855, 2.091643], [8.756941, 5.919566, 4.083229], [5.930821, 0.020416, 4.08409], [11.609587, 5.830644, 4.083752], [5.862316, 5.771142, 4.0832], [2.934406, 0.010796, 4.429254], [8.528103, 4.89594, 14.71824], [5.022863, 0.336463, 14.71735], [7.249509, -1.519051, 14.71738], [9.584978, -3.159501, 14.717902], [6.136743, 6.701486, 15.063404], [10.517697, 5.2436, 12.633801], [7.062061, 0.56393, 12.731822], [6.447695, 4.717849, 12.734627], [2.913769, -0.053857, 12.725794], [5.213827, -1.738497, 12.729601], [6.72631, 2.625896, 10.644724], [6.142574, 6.703742, 10.633778], [8.467774, 4.96405, 10.646564], [4.984847, 0.287742, 10.642885], [7.310047, -1.45195, 10.655671], [2.934923, 0.008191, 8.655648], [5.322473, -1.758673, 8.559848], [10.538852, 5.305648, 8.563655], [7.004926, 0.533943, 8.554822], [6.39056, 4.687861, 8.557627], [4.924518, 0.355851, 6.571209], [7.315878, -1.449695, 6.226045], [3.867642, 8.411293, 6.571547], [6.203112, 6.770843, 6.572069], [8.429758, 4.915328, 6.572098]]}, "relaxed_by_dft_angstrom": {"symbols": ["Au", "Au", "Au", "Au", "Au", "Au", "Au", "Au", "Au", "Au", "Au", "Au", "Au", "Au", "Au", "Au", "Au", "Au", "Au", "Au", "Au", "Au", "Au", "Au", "Au", "Au", "Au", "Au", "Au", "Au", "Au", "Au", "Au", "Au", "Au", "Au", "Au", "Au", "Au", "Au", "Au", "Au", "Au", "Au", "Au", "Au", "Au", "Au", "Au", "Au", "Au", "Au", "Au", "Au", "Au", "Au", "Au", "Au", "Au", "Au", "Au", "Au", "Au", "Au", "Au", "Au", "Au", "Au", "Au", "Au", "Au", "Au", "Au", "Au", "Au", "Au", "Au", "Au", "Au", "Au", "Au", "Au", "Au", "Au", "Au", "Au", "Au", "Au", "Au", "Au", "Au", "Au", "Au", "Au", "Au", "Au", "Au", "Au", "Au", "Au"], "cell": [[8.748961, -2.91632, 0.0], [2.91632, 8.748961, 0.0], [1.749792, -0.583264, 21.268301]], "positions": [[10.526207, 2.264002, 17.208182], [4.684093, 2.327112, 16.847706], [4.674184, 5.304876, 17.207951], [7.659124, 2.337966, 17.210229], [10.451172, -0.59909, 17.207412], [11.932421, 3.810074, 19.191038], [6.125629, 3.748337, 19.205041], [9.05925, 0.8701, 19.289341], [3.245659, 0.915497, 19.188831], [3.271506, 3.769402, 19.191925], [0.018774, 0.001207, 0.010574], [10.532606, -0.584734, 21.27878], [10.524332, 2.340078, 21.271041], [2.928289, 2.911713, 0.018408], [2.920015, 5.836526, 0.010669], [1.5202, 1.441717, 2.098411], [10.181115, 1.48239, 2.097524], [10.206961, 4.336295, 2.100617], [4.393371, 4.381691, 2.000107], [7.326992, 1.503454, 2.084407], [2.926414, 2.98779, 4.081267], [3.001449, 5.850881, 4.082037], [5.793497, 2.913825, 4.07922], [8.778437, -0.053084, 4.081498], [8.768527, 2.92468, 4.441743], [2.686326, 1.989192, 14.716188], [10.850295, 3.246172, 14.715649], [4.344153, 4.324686, 14.715418], [6.682198, 2.663608, 14.71337], [9.05571, 0.869907, 15.075893], [4.681378, 2.329391, 12.634258], [4.146825, 6.405272, 12.732562], [9.359488, -1.122446, 12.734768], [8.755216, 2.871808, 12.718558], [11.051153, 1.176186, 12.731675], [9.642631, -3.206745, 10.644724], [9.061322, 0.867369, 10.63689], [2.629792, 2.049537, 10.64482], [10.822828, 3.202255, 10.644629], [4.391299, 4.384423, 10.652558], [8.771243, 2.922401, 8.655191], [2.401467, 4.075605, 8.557774], [4.697404, 2.379983, 8.570891], [4.093133, 6.374237, 8.554681], [9.305796, -1.153481, 8.556887], [10.766295, 3.262599, 6.573261], [4.396911, 4.381885, 6.213555], [6.770423, 2.588183, 6.576078], [9.108468, 0.927105, 6.574031], [2.602325, 2.005619, 6.5738], [4.693566, -0.652319, 17.208182], [10.516734, 5.243432, 16.847706], [7.590505, -0.527765, 17.207951], [1.826484, -0.578354, 17.210229], [7.534852, 5.233551, 17.207412], [6.09978, 0.893754, 19.191038], [9.041949, -2.084303, 19.205041], [6.142929, 6.702741, 19.289341], [9.0783, 3.831817, 19.188831], [9.104147, 6.685722, 19.191925], [5.851414, 2.917528, 0.010574], [7.616285, 5.247906, 21.27878], [4.691691, -0.576242, 21.271041], [8.760929, 5.828033, 0.018408], [5.836336, 0.003885, 0.010669], [7.352841, 4.358038, 2.098411], [4.348474, -1.433931, 2.097524], [4.374321, 1.419974, 2.100617], [7.309692, -1.450949, 2.000107], [4.410671, 7.336095, 2.084407], [8.759055, 5.90411, 4.081267], [5.917769, 0.018241, 4.082037], [11.626137, 5.830146, 4.07922], [5.862116, 5.779556, 4.081498], [2.935887, 0.008359, 4.441743], [8.518966, 4.905513, 14.716188], [5.017655, 0.329852, 14.715649], [7.260473, -1.507954, 14.715418], [9.598518, -3.169032, 14.71337], [6.139389, 6.702547, 15.075893], [10.514018, 5.245711, 12.634258], [7.063145, 0.572632, 12.732562], [6.443167, 4.710195, 12.734768], [2.922576, -0.044512, 12.718558], [5.218513, -1.740134, 12.731675], [6.72631, 2.625896, 10.644724], [6.145001, 6.700009, 10.63689], [8.462433, 4.965857, 10.64482], [4.990188, 0.285934, 10.644629], [7.307619, -1.448218, 10.652558], [2.938603, 0.00608, 8.655191], [5.317788, -1.757035, 8.557774], [10.530045, 5.296304, 8.570891], [7.009453, 0.541597, 8.554681], [6.389475, 4.67916, 8.556887], [4.933654, 0.346279, 6.573261], [7.313232, -1.450756, 6.213555], [3.854103, 8.420824, 6.576078], [6.192147, 6.759746, 6.574031], [8.434966, 4.92194, 6.5738]]}}, {"cell": "Σ5(100) twist boundary with one Os", "site": "in place of one Au, 0.0 Å from site 3, 12 neighbours at 2.81–3.03 Å and the next at 4.09, +1.0 µB", "energy_from_the_grain_eV": -0.051, "dft_version": "0.2.0", "k_mesh": [4, 4, 2], "energy_eV": -1314578.5265795207, "stress_GPa": [[2.1126, -0.0649, 0.0156], [-0.0649, 2.0375, 0.0511], [0.0156, 0.0511, 0.5161]], "total_site_moment_bohr_magnetons": 1.07, "start_made_by": "relaxation in the learned potential PET-OMat", "start_angstrom": {"symbols": ["Au", "Au", "Au", "Au", "Au", "Au", "Au", "Au", "Au", "Au", "Au", "Au", "Au", "Au", "Au", "Au", "Au", "Au", "Au", "Au", "Au", "Au", "Au", "Au", "Au", "Au", "Au", "Au", "Au", "Au", "Au", "Au", "Au", "Au", "Au", "Au", "Au", "Au", "Au", "Au", "Au", "Au", "Au", "Au", "Au", "Au", "Au", "Au", "Au", "Au", "Au", "Au", "Au", "Au", "Au", "Au", "Au", "Au", "Au", "Au", "Au", "Au", "Au", "Au", "Au", "Au", "Au", "Au", "Au", "Os", "Au", "Au", "Au", "Au", "Au", "Au", "Au", "Au", "Au", "Au", "Au", "Au", "Au", "Au", "Au", "Au", "Au", "Au", "Au", "Au", "Au", "Au", "Au", "Au", "Au", "Au", "Au", "Au", "Au", "Au"], "cell": [[8.748961, -2.91632, 0.0], [2.91632, 8.748961, 0.0], [1.749792, -0.583264, 21.268301]], "positions": [[10.547346, 2.305025, 17.240716], [4.698549, 2.338098, 16.858012], [4.696453, 5.330527, 17.209078], [7.678114, 2.364751, 17.224825], [10.497868, -0.547115, 17.245236], [11.967756, 3.86001, 19.198264], [6.155406, 3.782973, 19.214401], [9.090078, 0.905922, 19.307725], [3.284921, 0.950984, 19.200141], [3.316216, 3.830214, 19.242066], [0.076424, 0.026658, 0.075517], [10.573022, -0.562272, 21.303575], [10.579073, 2.370051, 21.284634], [2.966942, 2.953296, 0.035179], [2.994205, 5.904451, 0.035256], [1.595869, 1.409487, 2.114404], [10.216178, 1.470261, 2.110334], [10.300969, 4.352016, 2.098953], [4.423905, 4.469176, 2.01579], [7.371787, 1.538731, 2.091806], [2.972204, 3.022964, 4.089796], [3.068443, 5.936322, 4.093027], [5.8453, 3.003417, 4.075564], [8.82222, -0.047826, 4.070843], [8.787296, 2.916652, 4.437143], [2.655982, 1.966695, 14.731969], [10.824911, 3.229862, 14.719845], [4.325172, 4.311932, 14.733643], [6.674869, 2.644531, 14.724677], [9.056546, 0.869058, 15.095482], [4.654145, 2.317026, 12.642053], [4.116739, 6.380343, 12.733125], [9.325856, -1.143751, 12.739718], [8.730628, 2.851515, 12.71988], [11.02583, 1.147618, 12.744611], [9.601428, -3.241338, 10.637628], [9.026821, 0.835073, 10.633842], [2.590837, 2.012953, 10.650996], [10.780687, 3.168122, 10.649679], [4.356208, 4.353414, 10.653648], [8.726338, 2.890919, 8.651428], [2.358414, 4.018012, 8.562396], [4.64323, 2.333398, 8.566376], [4.040904, 6.329053, 8.563905], [9.260808, -1.199698, 8.546434], [10.724631, 3.184618, 6.568408], [4.379812, 4.360249, 6.224804], [6.711349, 2.525673, 6.576666], [9.050924, 0.890885, 6.587243], [2.534786, 1.955976, 6.53108], [4.729969, -0.623437, 17.214631], [10.525, 5.256604, 16.859823], [7.635524, -0.517118, 17.227987], [1.849739, -0.529245, 17.205066], [7.565288, 5.265006, 17.217975], [6.130811, 0.918167, 19.220638], [9.102571, -2.054172, 19.257115], [6.170054, 6.74177, 19.262437], [9.093284, 3.874943, 19.228272], [9.145205, 6.71929, 19.201829], [5.904582, 2.989191, 0.021542], [7.65195, 5.320225, 21.329008], [4.704119, -0.55709, 21.289176], [8.795915, 5.865671, 0.037845], [5.861488, 0.053753, 0.014401], [7.467576, 4.384733, 2.117545], [4.339388, -1.328942, 2.119146], [4.456818, 1.539875, 2.082236], [7.279355, -1.385955, 2.01162], [4.439155, 7.339469, 2.06358], [8.807227, 5.946732, 4.085753], [5.947598, 0.096565, 4.106677], [11.694695, 5.856698, 4.02024], [5.894646, 5.852874, 4.024589], [2.89708, -0.036508, 4.383604], [8.503563, 4.893296, 14.717516], [4.99307, 0.32751, 14.707706], [7.238505, -1.503108, 14.736838], [9.57288, -3.193706, 14.716954], [6.137745, 6.705748, 15.079933], [10.488096, 5.234478, 12.637796], [7.034163, 0.553165, 12.725086], [6.415674, 4.689821, 12.741042], [2.890835, -0.064188, 12.720198], [5.196069, -1.759896, 12.735781], [6.689587, 2.592765, 10.645513], [6.110094, 6.671076, 10.636446], [8.427161, 4.938118, 10.644902], [4.945957, 0.253453, 10.641938], [7.271143, -1.477448, 10.641567], [2.888637, -0.025988, 8.644138], [5.275245, -1.803917, 8.543417], [10.473388, 5.251166, 8.55332], [6.951417, 0.498198, 8.549118], [6.354599, 4.62893, 8.556483], [4.851348, 0.285934, 6.557435], [7.317758, -1.479188, 6.185096], [3.791131, 8.356555, 6.573124], [6.128324, 6.70307, 6.587138], [8.380507, 4.879972, 6.535309]]}, "relaxed_by_dft_angstrom": {"symbols": ["Au", "Au", "Au", "Au", "Au", "Au", "Au", "Au", "Au", "Au", "Au", "Au", "Au", "Au", "Au", "Au", "Au", "Au", "Au", "Au", "Au", "Au", "Au", "Au", "Au", "Au", "Au", "Au", "Au", "Au", "Au", "Au", "Au", "Au", "Au", "Au", "Au", "Au", "Au", "Au", "Au", "Au", "Au", "Au", "Au", "Au", "Au", "Au", "Au", "Au", "Au", "Au", "Au", "Au", "Au", "Au", "Au", "Au", "Au", "Au", "Au", "Au", "Au", "Au", "Au", "Au", "Au", "Au", "Au", "Os", "Au", "Au", "Au", "Au", "Au", "Au", "Au", "Au", "Au", "Au", "Au", "Au", "Au", "Au", "Au", "Au", "Au", "Au", "Au", "Au", "Au", "Au", "Au", "Au", "Au", "Au", "Au", "Au", "Au", "Au"], "cell": [[8.748961, -2.91632, 0.0], [2.91632, 8.748961, 0.0], [1.749792, -0.583264, 21.268301]], "positions": [[10.551077, 2.300665, 17.235723], [4.699691, 2.341764, 16.850251], [4.698264, 5.331798, 17.208305], [7.682246, 2.370512, 17.222463], [10.49107, -0.547155, 17.240028], [11.968086, 3.857138, 19.198212], [6.155323, 3.782488, 19.209951], [9.088952, 0.910024, 19.309747], [3.287824, 0.955965, 19.197938], [3.316822, 3.826367, 19.235165], [0.076791, 0.0169, 0.067059], [10.568484, -0.569816, 21.300115], [10.584828, 2.367683, 21.280492], [2.968349, 2.95477, 0.036181], [3.00065, 5.8995, 0.042156], [1.581973, 1.410281, 2.114628], [10.204347, 1.465656, 2.107502], [10.294773, 4.354905, 2.092035], [4.432288, 4.468024, 2.013959], [7.368066, 1.536235, 2.092948], [2.96679, 3.016935, 4.085769], [3.049641, 5.906839, 4.074018], [5.841324, 2.998554, 4.071189], [8.813179, -0.069895, 4.074803], [8.789359, 2.913333, 4.440765], [2.65593, 1.9688, 14.72963], [10.824617, 3.228714, 14.717552], [4.327272, 4.312653, 14.731858], [6.671581, 2.636121, 14.723775], [9.052789, 0.868681, 15.094157], [4.65025, 2.31159, 12.641766], [4.115389, 6.378816, 12.737316], [9.326591, -1.146071, 12.734565], [8.726189, 2.842204, 12.721307], [11.024832, 1.145689, 12.740864], [9.600662, -3.237283, 10.642399], [9.027366, 0.833341, 10.628032], [2.591099, 2.012529, 10.647266], [10.778717, 3.170151, 10.652106], [4.354312, 4.352506, 10.658332], [8.72811, 2.890704, 8.648688], [2.364232, 4.03285, 8.560898], [4.651301, 2.339891, 8.572888], [4.045898, 6.336572, 8.571526], [9.260937, -1.190363, 8.54235], [10.736014, 3.21181, 6.56359], [4.380592, 4.364664, 6.21839], [6.720199, 2.533976, 6.572625], [9.069326, 0.90183, 6.578063], [2.552836, 1.969439, 6.543085], [4.73361, -0.619804, 17.216039], [10.527994, 5.258279, 16.852548], [7.632462, -0.511296, 17.228407], [1.849504, -0.52813, 17.203276], [7.567991, 5.267488, 17.218009], [6.131911, 0.919164, 19.220251], [9.100686, -2.054729, 19.247029], [6.170357, 6.745992, 19.261336], [9.098722, 3.877063, 19.221228], [9.145056, 6.71857, 19.20578], [5.903992, 2.994227, 0.023548], [7.64561, 5.328017, 21.322322], [4.700255, -0.554346, 21.298642], [8.794631, 5.866311, 0.036583], [5.857222, 0.052044, 0.017598], [7.462137, 4.382369, 2.113967], [4.333756, -1.343752, 2.121645], [4.448473, 1.527126, 2.085766], [7.28335, -1.396373, 2.01108], [4.437316, 7.34989, 2.078924], [8.797985, 5.941608, 4.083732], [5.943977, 0.088688, 4.10357], [11.686118, 5.830104, 4.037613], [5.876245, 5.852276, 4.033102], [2.909965, -0.019689, 4.387114], [8.50323, 4.886362, 14.717932], [4.993042, 0.323755, 14.706252], [7.241472, -1.502198, 14.735979], [9.570311, -3.189366, 14.716152], [6.139008, 6.705122, 15.087938], [10.483453, 5.230088, 12.637833], [7.030587, 0.547411, 12.718879], [6.415076, 4.684691, 12.743502], [2.889287, -0.070243, 12.72503], [5.194177, -1.766611, 12.740498], [6.688815, 2.592892, 10.64478], [6.109423, 6.668782, 10.644455], [8.425258, 4.933098, 10.644681], [4.94659, 0.251157, 10.644084], [7.267786, -1.480378, 10.642272], [2.891968, -0.025783, 8.651783], [5.277055, -1.797343, 8.548606], [10.478796, 5.254234, 8.558136], [6.958655, 0.503061, 8.547263], [6.35215, 4.637984, 8.556936], [4.862199, 0.301789, 6.563351], [7.311648, -1.480782, 6.190466], [3.811188, 8.37271, 6.579353], [6.140077, 6.716014, 6.584054], [8.382518, 4.884996, 6.5446]]}}, {"cell": "Σ5(100) twist boundary with one Os", "site": "in place of one Au, 0.0 Å from site 5, 12 neighbours at 2.83–2.88 Å and the next at 4.14, +1.1 µB", "energy_from_the_grain_eV": -0.019, "dft_version": "0.2.0", "k_mesh": [4, 4, 2], "energy_eV": -1314578.4956152944, "stress_GPa": [[2.1403, -0.0395, -0.0144], [-0.0395, 2.0579, 0.0073], [-0.0144, 0.0073, 0.4553]], "total_site_moment_bohr_magnetons": 1.16, "start_made_by": "relaxation in the learned potential PET-OMat", "start_angstrom": {"symbols": ["Au", "Au", "Au", "Au", "Au", "Au", "Au", "Au", "Au", "Au", "Au", "Au", "Au", "Au", "Au", "Au", "Au", "Au", "Au", "Au", "Au", "Au", "Au", "Au", "Au", "Au", "Au", "Au", "Au", "Au", "Au", "Au", "Au", "Au", "Au", "Au", "Au", "Au", "Au", "Au", "Au", "Au", "Au", "Au", "Au", "Au", "Au", "Au", "Au", "Au", "Au", "Au", "Au", "Au", "Au", "Au", "Au", "Au", "Au", "Au", "Au", "Au", "Au", "Au", "Au", "Au", "Au", "Au", "Au", "Au", "Au", "Au", "Au", "Au", "Au", "Au", "Au", "Au", "Au", "Au", "Os", "Au", "Au", "Au", "Au", "Au", "Au", "Au", "Au", "Au", "Au", "Au", "Au", "Au", "Au", "Au", "Au", "Au", "Au", "Au"], "cell": [[8.748961, -2.91632, 0.0], [2.91632, 8.748961, 0.0], [1.749792, -0.583264, 21.268301]], "positions": [[10.566444, 2.259082, 17.177244], [4.681913, 2.330886, 16.856516], [4.70013, 5.312812, 17.20466], [7.671905, 2.317923, 17.204561], [10.445152, -0.583166, 17.204823], [11.951187, 3.813574, 19.181219], [6.139298, 3.739087, 19.207205], [9.066341, 0.87059, 19.283678], [3.246728, 0.918984, 19.188978], [3.28464, 3.77265, 19.192426], [0.025835, 0.006018, 0.007081], [10.536597, -0.582185, 21.276262], [10.538862, 2.339202, 21.26978], [2.936928, 2.909144, 0.027959], [2.93423, 5.834724, 0.007758], [1.527497, 1.44284, 2.101262], [10.188679, 1.48145, 2.103924], [10.221405, 4.336347, 2.095148], [4.40542, 4.378948, 2.007498], [7.332408, 1.498166, 2.088437], [2.933081, 2.985524, 4.094396], [3.011312, 5.851575, 4.083655], [5.802871, 2.910325, 4.08972], [8.784241, -0.050585, 4.091027], [8.76589, 2.917511, 4.452266], [2.682728, 1.897387, 14.729284], [10.755005, 3.279292, 14.681865], [4.230875, 4.332764, 14.732941], [6.673514, 2.777045, 14.733924], [9.053786, 0.873418, 15.075848], [4.677302, 2.342175, 12.669928], [4.032659, 6.432938, 12.707008], [9.33857, -1.222307, 12.704538], [8.761778, 2.991358, 12.688174], [10.967757, 1.092243, 12.767105], [9.614267, -3.220215, 10.662872], [9.052782, 0.877621, 10.652961], [2.634166, 2.027939, 10.67783], [10.795567, 3.241125, 10.663134], [4.352265, 4.3919, 10.681315], [8.762525, 2.939163, 8.664717], [2.375704, 4.089577, 8.600073], [4.687797, 2.396989, 8.600214], [4.078527, 6.373008, 8.560714], [9.315123, -1.153775, 8.575313], [10.757977, 3.243743, 6.570157], [4.394934, 4.384829, 6.229187], [6.752135, 2.594957, 6.603608], [9.088749, 0.920935, 6.595082], [2.608294, 2.020008, 6.599371], [4.682536, -0.662478, 17.201792], [10.51639, 5.245408, 16.901981], [7.564712, -0.52588, 17.185413], [1.83274, -0.547498, 17.180987], [7.537019, 5.199604, 17.182649], [6.099012, 0.885717, 19.193535], [9.041505, -2.07613, 19.19584], [6.150296, 6.702693, 19.282901], [9.092718, 3.815658, 19.178776], [9.098471, 6.675414, 19.182393], [5.862085, 2.910654, 0.011358], [7.628004, 5.239226, 21.276356], [4.697207, -0.581258, 21.271418], [8.769165, 5.825068, 0.011536], [5.837614, -0.001266, 0.00762], [7.364449, 4.351797, 2.101266], [4.355821, -1.43999, 2.101465], [4.382794, 1.414682, 2.11083], [7.313967, -1.447998, 2.002205], [4.423101, 7.331544, 2.085169], [8.77446, 5.894942, 4.07995], [5.919389, 0.013777, 4.098744], [11.639319, 5.83173, 4.075503], [5.876443, 5.77437, 4.095286], [2.946629, 0.011039, 4.454365], [8.529454, 5.004334, 14.678846], [5.11267, 0.345339, 14.731674], [7.335968, -1.513941, 14.680834], [9.567166, -3.24102, 14.681704], [6.135657, 6.712606, 15.076164], [10.50372, 5.257561, 12.622662], [7.13187, 0.682855, 12.766298], [6.336904, 4.797715, 12.773035], [3.015387, -0.109084, 12.753754], [5.319469, -1.741544, 12.700133], [6.711654, 2.672321, 10.674375], [6.137035, 6.71177, 10.6521], [8.483989, 4.996383, 10.661013], [5.013927, 0.304993, 10.669333], [7.322723, -1.463285, 10.668668], [2.929633, 0.005665, 8.682513], [5.320324, -1.742856, 8.567779], [10.529498, 5.31763, 8.503213], [7.011855, 0.547722, 8.594775], [6.399006, 4.696627, 8.600587], [4.935875, 0.353606, 6.597803], [7.31383, -1.450109, 6.213548], [3.871286, 8.420536, 6.570744], [6.18979, 6.759734, 6.591878], [8.411976, 4.919842, 6.570935]]}, "relaxed_by_dft_angstrom": {"symbols": ["Au", "Au", "Au", "Au", "Au", "Au", "Au", "Au", "Au", "Au", "Au", "Au", "Au", "Au", "Au", "Au", "Au", "Au", "Au", "Au", "Au", "Au", "Au", "Au", "Au", "Au", "Au", "Au", "Au", "Au", "Au", "Au", "Au", "Au", "Au", "Au", "Au", "Au", "Au", "Au", "Au", "Au", "Au", "Au", "Au", "Au", "Au", "Au", "Au", "Au", "Au", "Au", "Au", "Au", "Au", "Au", "Au", "Au", "Au", "Au", "Au", "Au", "Au", "Au", "Au", "Au", "Au", "Au", "Au", "Au", "Au", "Au", "Au", "Au", "Au", "Au", "Au", "Au", "Au", "Au", "Os", "Au", "Au", "Au", "Au", "Au", "Au", "Au", "Au", "Au", "Au", "Au", "Au", "Au", "Au", "Au", "Au", "Au", "Au", "Au"], "cell": [[8.748961, -2.91632, 0.0], [2.91632, 8.748961, 0.0], [1.749792, -0.583264, 21.268301]], "positions": [[10.557516, 2.259521, 17.184197], [4.688422, 2.329899, 16.841731], [4.693516, 5.306455, 17.207259], [7.668465, 2.328883, 17.202763], [10.454155, -0.588987, 17.203551], [11.950246, 3.810454, 19.185061], [6.135752, 3.740989, 19.208932], [9.064935, 0.871043, 19.283454], [3.251268, 0.920132, 19.192414], [3.282088, 3.770085, 19.197198], [0.027327, 0.003705, 0.010453], [10.534116, -0.585007, 21.275322], [10.53309, 2.338848, 21.268519], [2.936098, 2.909522, 0.031013], [2.933274, 5.835278, 0.010096], [1.5249, 1.441209, 2.104834], [10.184872, 1.480646, 2.099933], [10.21688, 4.335757, 2.091128], [4.403384, 4.377893, 2.006947], [7.332324, 1.498772, 2.088236], [2.929089, 2.985476, 4.090753], [3.003322, 5.848656, 4.080889], [5.800284, 2.909275, 4.090065], [8.786469, -0.052371, 4.092229], [8.764076, 2.915863, 4.454781], [2.678796, 1.925862, 14.714242], [10.77977, 3.286042, 14.691688], [4.261865, 4.337915, 14.721136], [6.682602, 2.749586, 14.717679], [9.055384, 0.876866, 15.078057], [4.677379, 2.341262, 12.655521], [4.045662, 6.433585, 12.711423], [9.336164, -1.201972, 12.712766], [8.764377, 2.974843, 12.695627], [10.980523, 1.113084, 12.759487], [9.608308, -3.21875, 10.667533], [9.054556, 0.879082, 10.648895], [2.626071, 2.027807, 10.673818], [10.793111, 3.248775, 10.667563], [4.353094, 4.395098, 10.676151], [8.761862, 2.940497, 8.666582], [2.380588, 4.091085, 8.59335], [4.687594, 2.392653, 8.596592], [4.080107, 6.374804, 8.562266], [9.314196, -1.14949, 8.56981], [10.760624, 3.248057, 6.572032], [4.394331, 4.384008, 6.223036], [6.75352, 2.593156, 6.601125], [9.093177, 0.923482, 6.595149], [2.611632, 2.017555, 6.594499], [4.69202, -0.654179, 17.200476], [10.515334, 5.246953, 16.913599], [7.578126, -0.522991, 17.192402], [1.83747, -0.556494, 17.18645], [7.534855, 5.214081, 17.189004], [6.101376, 0.889896, 19.196445], [9.045221, -2.079742, 19.196228], [6.150643, 6.705018, 19.286204], [9.08916, 3.820381, 19.181126], [9.098573, 6.682305, 19.188909], [5.858953, 2.910905, 0.010857], [7.625345, 5.241296, 21.278937], [4.696198, -0.5796, 21.275759], [8.768716, 5.826243, 0.009925], [5.840142, -0.000848, 0.011114], [7.361029, 4.35178, 2.099609], [4.357127, -1.44176, 2.099067], [4.381725, 1.413403, 2.113022], [7.315678, -1.452034, 2.002417], [4.42146, 7.332843, 2.091201], [8.767707, 5.893045, 4.078934], [5.924461, 0.011011, 4.094487], [11.631905, 5.826606, 4.079509], [5.869711, 5.774842, 4.092073], [2.950651, 0.009615, 4.450829], [8.537444, 4.978959, 14.689674], [5.085018, 0.33908, 14.716097], [7.309745, -1.520012, 14.693274], [9.558496, -3.215685, 14.693686], [6.132876, 6.711842, 15.078108], [10.507168, 5.262701, 12.64321], [7.120617, 0.659606, 12.756868], [6.357695, 4.789195, 12.76574], [2.993286, -0.104127, 12.752072], [5.304558, -1.747129, 12.704668], [6.716588, 2.670095, 10.67201], [6.135515, 6.709341, 10.649563], [8.493314, 4.999133, 10.665374], [5.00817, 0.297895, 10.665901], [7.326594, -1.467398, 10.672081], [2.926218, 0.005235, 8.67933], [5.317577, -1.743811, 8.570097], [10.531646, 5.3201, 8.503721], [7.010961, 0.547217, 8.591952], [6.394972, 4.693252, 8.593222], [4.93996, 0.354919, 6.593386], [7.316286, -1.454339, 6.213665], [3.879377, 8.41879, 6.56763], [6.197449, 6.758517, 6.58867], [8.41401, 4.918925, 6.571981]]}}, {"cell": "Σ5(100) twist boundary with one Os", "site": "in place of one Au, 0.2 Å from site 1, with like sites only 2.70 Å apart, 10 neighbours at 2.64–2.90 Å and the next at 3.93, +1.2 µB", "energy_from_the_grain_eV": 0.093, "dft_version": "0.2.0", "k_mesh": [4, 4, 2], "energy_eV": -1314578.382880298, "stress_GPa": [[2.0733, -0.0371, 0.0087], [-0.0371, 1.909, -0.117], [0.0087, -0.117, 0.4747]], "total_site_moment_bohr_magnetons": 1.38, "start_made_by": "relaxation in the learned potential PET-OMat", "start_angstrom": {"symbols": ["Au", "Au", "Au", "Au", "Au", "Au", "Au", "Au", "Au", "Au", "Au", "Au", "Au", "Au", "Au", "Au", "Au", "Au", "Au", "Au", "Au", "Au", "Au", "Au", "Au", "Au", "Au", "Au", "Au", "Au", "Au", "Au", "Au", "Au", "Au", "Au", "Au", "Au", "Au", "Au", "Au", "Au", "Au", "Au", "Au", "Au", "Au", "Os", "Au", "Au", "Au", "Au", "Au", "Au", "Au", "Au", "Au", "Au", "Au", "Au", "Au", "Au", "Au", "Au", "Au", "Au", "Au", "Au", "Au", "Au", "Au", "Au", "Au", "Au", "Au", "Au", "Au", "Au", "Au", "Au", "Au", "Au", "Au", "Au", "Au", "Au", "Au", "Au", "Au", "Au", "Au", "Au", "Au", "Au", "Au", "Au", "Au", "Au", "Au", "Au"], "cell": [[8.748961, -2.91632, 0.0], [2.91632, 8.748961, 0.0], [1.749792, -0.583264, 21.268301]], "positions": [[10.54991, 2.233484, 17.195916], [4.677097, 2.319488, 16.852167], [4.699559, 5.267409, 17.228088], [7.66183, 2.289922, 17.216485], [10.466172, -0.642477, 17.214658], [11.949732, 3.757263, 19.207017], [6.152626, 3.692963, 19.219653], [9.087153, 0.824459, 19.297792], [3.275751, 0.859396, 19.189712], [3.288813, 3.718599, 19.195042], [0.049579, -0.071697, 0.025124], [10.571186, -0.651681, 21.291032], [10.54969, 2.265556, 21.291045], [2.96287, 2.849811, 0.029526], [2.958032, 5.75955, 0.018356], [1.56597, 1.355295, 2.099255], [10.208934, 1.397581, 2.12003], [10.229467, 4.233628, 2.094371], [4.461268, 4.291624, 2.032886], [7.380813, 1.417372, 2.147726], [3.009999, 2.907759, 4.055725], [3.018541, 5.751275, 4.087942], [5.82517, 2.744652, 4.252426], [8.892352, -0.173784, 4.151939], [8.673077, 2.90084, 4.538168], [2.662172, 2.055726, 14.696259], [10.826273, 3.300813, 14.7204], [4.314714, 4.381488, 14.710957], [6.663446, 2.729616, 14.736339], [9.042453, 0.890873, 15.081563], [4.653188, 2.394533, 12.635943], [4.128035, 6.481598, 12.730781], [9.332439, -1.064849, 12.717733], [8.735492, 2.932743, 12.732816], [11.029491, 1.245337, 12.719626], [9.62645, -3.131662, 10.628196], [9.019343, 0.943833, 10.6455], [2.60504, 2.133513, 10.61294], [10.795939, 3.280093, 10.641025], [4.370656, 4.464716, 10.652056], [8.754009, 3.00254, 8.662523], [2.340011, 4.164926, 8.54728], [4.646913, 2.486791, 8.552432], [4.082763, 6.445836, 8.552168], [9.238487, -1.073376, 8.578748], [10.789022, 3.292883, 6.554652], [4.431276, 4.376336, 6.250619], [6.744978, 2.752258, 6.730656], [8.923459, 1.00855, 6.588837], [2.415514, 2.121927, 6.557811], [4.722294, -0.688315, 17.194353], [10.515776, 5.239307, 16.852163], [7.619102, -0.571898, 17.22795], [1.832136, -0.622858, 17.209506], [7.54771, 5.187844, 17.217836], [6.12586, 0.835101, 19.20994], [9.072285, -2.138058, 19.222942], [6.169411, 6.663141, 19.295905], [9.101531, 3.772637, 19.19797], [9.123956, 6.630954, 19.198281], [5.887367, 2.837675, 0.032969], [7.647861, 5.177521, 21.287616], [4.730322, -0.640775, 21.286401], [8.784677, 5.758708, 0.037675], [5.880002, -0.073175, 0.027871], [7.355601, 4.252969, 2.12887], [4.373043, -1.513531, 2.112177], [4.458322, 1.34801, 2.114618], [7.365796, -1.519643, 2.013573], [4.451457, 7.231084, 2.094843], [8.808034, 5.798603, 4.044046], [5.990342, -0.129957, 4.099669], [11.650511, 5.710189, 4.066987], [5.91386, 5.682854, 4.136177], [2.927404, -0.013705, 4.398577], [8.509144, 4.976134, 14.705875], [4.980049, 0.379604, 14.718961], [7.238665, -1.448435, 14.704649], [9.591063, -3.105621, 14.723998], [6.129953, 6.720131, 15.073862], [10.500629, 5.316497, 12.624097], [7.032098, 0.643461, 12.740322], [6.422183, 4.78288, 12.741477], [2.900857, 0.020019, 12.69352], [5.197912, -1.664542, 12.711972], [6.701111, 2.717654, 10.67482], [6.132948, 6.768255, 10.594701], [8.43955, 5.049876, 10.641991], [4.956928, 0.376002, 10.627656], [7.261246, -1.356626, 10.621233], [2.941608, 0.100683, 8.613337], [5.313203, -1.644607, 8.501123], [10.499108, 5.348122, 8.55999], [6.924308, 0.674775, 8.522177], [6.374777, 4.770496, 8.527466], [4.911518, 0.642303, 6.442795], [7.2996, -1.525295, 6.227319], [3.847858, 8.466965, 6.590833], [6.2329, 6.920172, 6.531729], [8.389301, 4.962877, 6.563595]]}, "relaxed_by_dft_angstrom": {"symbols": ["Au", "Au", "Au", "Au", "Au", "Au", "Au", "Au", "Au", "Au", "Au", "Au", "Au", "Au", "Au", "Au", "Au", "Au", "Au", "Au", "Au", "Au", "Au", "Au", "Au", "Au", "Au", "Au", "Au", "Au", "Au", "Au", "Au", "Au", "Au", "Au", "Au", "Au", "Au", "Au", "Au", "Au", "Au", "Au", "Au", "Au", "Au", "Os", "Au", "Au", "Au", "Au", "Au", "Au", "Au", "Au", "Au", "Au", "Au", "Au", "Au", "Au", "Au", "Au", "Au", "Au", "Au", "Au", "Au", "Au", "Au", "Au", "Au", "Au", "Au", "Au", "Au", "Au", "Au", "Au", "Au", "Au", "Au", "Au", "Au", "Au", "Au", "Au", "Au", "Au", "Au", "Au", "Au", "Au", "Au", "Au", "Au", "Au", "Au", "Au"], "cell": [[8.748961, -2.91632, 0.0], [2.91632, 8.748961, 0.0], [1.749792, -0.583264, 21.268301]], "positions": [[10.552968, 2.231663, 17.196702], [4.682788, 2.324489, 16.849808], [4.702961, 5.264899, 17.225678], [7.666327, 2.29034, 17.209462], [10.466091, -0.648768, 17.219527], [11.954401, 3.748795, 19.211832], [6.153692, 3.686474, 19.211814], [9.088504, 0.819303, 19.294422], [3.274771, 0.859249, 19.195179], [3.291564, 3.715334, 19.196494], [0.050784, -0.074698, 0.024905], [10.565185, -0.652398, 21.293676], [10.551783, 2.263773, 21.285504], [2.960947, 2.850467, 0.029523], [2.962181, 5.75529, 0.023428], [1.559043, 1.363202, 2.103104], [10.201847, 1.405093, 2.11671], [10.22736, 4.237968, 2.097687], [4.4598, 4.292498, 2.03201], [7.365446, 1.426927, 2.135776], [2.977505, 2.926466, 4.064307], [3.01989, 5.759541, 4.08926], [5.798697, 2.768664, 4.22461], [8.857213, -0.16328, 4.142369], [8.688319, 2.889134, 4.508135], [2.666979, 2.057982, 14.70485], [10.82901, 3.29746, 14.718981], [4.314455, 4.387153, 14.707246], [6.666248, 2.730282, 14.72762], [9.047833, 0.889355, 15.084364], [4.652383, 2.393624, 12.641268], [4.12649, 6.481929, 12.727106], [9.333872, -1.065001, 12.725569], [8.736227, 2.935361, 12.729998], [11.027537, 1.243445, 12.71574], [9.623506, -3.13034, 10.624944], [9.022964, 0.939889, 10.643448], [2.609114, 2.130572, 10.618552], [10.790973, 3.279616, 10.634892], [4.367374, 4.461779, 10.650045], [8.738782, 2.99789, 8.664016], [2.34764, 4.157247, 8.547518], [4.671225, 2.486251, 8.54446], [4.085191, 6.441471, 8.54899], [9.234394, -1.072795, 8.571655], [10.789006, 3.305087, 6.557865], [4.445053, 4.384809, 6.247685], [6.766416, 2.721525, 6.678809], [8.952085, 1.012195, 6.584447], [2.452583, 2.107699, 6.571049], [4.720894, -0.684736, 17.20363], [10.519129, 5.239175, 16.850482], [7.618873, -0.569937, 17.22686], [1.830372, -0.627679, 17.218634], [7.552194, 5.186753, 17.21392], [6.127952, 0.834559, 19.207673], [9.070178, -2.14409, 19.226204], [6.170484, 6.651732, 19.294231], [9.105905, 3.771683, 19.192527], [9.126942, 6.627758, 19.197124], [5.890049, 2.843023, 0.022687], [7.647724, 5.174717, 21.284808], [4.724848, -0.641994, 21.278314], [8.785837, 5.755227, 0.037821], [5.877027, -0.069918, 0.025118], [7.360162, 4.259373, 2.130622], [4.372529, -1.509185, 2.100424], [4.438418, 1.353671, 2.10476], [7.359756, -1.523041, 2.011064], [4.446746, 7.24209, 2.091875], [8.802592, 5.813066, 4.051581], [5.972253, -0.117902, 4.084169], [11.64777, 5.718778, 4.072854], [5.904744, 5.716066, 4.121349], [2.939537, 0.000847, 4.407494], [8.513538, 4.972903, 14.703147], [4.984829, 0.379868, 14.726502], [7.238388, -1.451412, 14.707801], [9.595244, -3.106929, 14.72953], [6.136376, 6.729194, 15.083286], [10.507238, 5.313138, 12.628784], [7.034235, 0.639865, 12.745012], [6.417678, 4.789329, 12.742412], [2.893797, 0.024552, 12.705436], [5.191006, -1.666067, 12.721906], [6.696767, 2.714885, 10.687384], [6.127871, 6.770837, 10.600166], [8.437392, 5.049618, 10.645506], [4.953526, 0.368222, 10.63935], [7.26342, -1.36404, 10.639427], [2.94091, 0.103291, 8.622559], [5.312738, -1.654348, 8.514037], [10.496629, 5.349965, 8.55673], [6.936709, 0.670973, 8.547907], [6.373205, 4.75535, 8.52797], [4.942962, 0.592772, 6.472357], [7.283235, -1.510155, 6.235397], [3.849227, 8.473069, 6.588891], [6.228442, 6.915292, 6.541019], [8.374645, 4.946673, 6.556578]]}}, {"cell": "Σ5(100) twist boundary with one Os", "site": "interstitial, with the grains slid, 11 neighbours at 2.65–2.97 Å and the next at 4.03", "energy_from_the_grain_eV": 0.516, "dft_version": "0.2.0", "k_mesh": [4, 4, 2], "energy_eV": -1327741.4097321832, "stress_GPa": [[-0.0952, 0.1091, -0.1065], [0.1091, 0.0281, 0.2556], [-0.1065, 0.2556, -1.0148]], "total_site_moment_bohr_magnetons": 0.01, "start_made_by": "relaxation in the learned potential PET-OMat", "start_angstrom": {"symbols": ["Au", "Au", "Au", "Au", "Au", "Au", "Au", "Au", "Au", "Au", "Au", "Au", "Au", "Au", "Au", "Au", "Au", "Au", "Au", "Au", "Au", "Au", "Au", "Au", "Au", "Au", "Au", "Au", "Au", "Au", "Au", "Au", "Au", "Au", "Au", "Au", "Au", "Au", "Au", "Au", "Au", "Au", "Au", "Au", "Au", "Au", "Au", "Au", "Au", "Au", "Au", "Au", "Au", "Au", "Au", "Au", "Au", "Au", "Au", "Au", "Au", "Au", "Au", "Au", "Au", "Au", "Au", "Au", "Au", "Au", "Au", "Au", "Au", "Au", "Au", "Au", "Au", "Au", "Au", "Au", "Au", "Au", "Au", "Au", "Au", "Au", "Au", "Au", "Au", "Au", "Au", "Au", "Au", "Au", "Au", "Au", "Au", "Au", "Au", "Au", "Os"], "cell": [[8.748961, -2.91632, 0.0], [2.91632, 8.748961, 0.0], [1.749792, -0.583264, 21.268301]], "positions": [[10.800152, 1.80448, 16.908896], [4.897101, 1.917304, 17.16995], [5.048533, 4.776724, 17.222594], [7.763873, 1.841413, 17.242101], [10.766872, -1.156369, 17.26687], [12.206159, 3.28196, 19.185623], [6.379801, 3.312523, 19.297715], [9.320886, 0.453535, 19.209879], [3.525764, 0.387288, 19.199789], [3.428595, 3.349986, 19.183089], [0.249878, -0.427261, -0.005355], [10.765523, -1.009411, 21.2673], [10.77128, 1.88212, 21.29717], [3.138251, 2.492219, -0.00687], [3.15521, 5.406622, -0.018682], [1.654546, 1.123375, 2.077015], [10.436089, 1.067931, 2.164266], [10.448209, 3.964246, 2.038548], [4.616085, 3.980877, 1.985418], [7.61751, 1.009697, 2.083263], [3.194471, 2.552133, 4.104153], [3.233839, 5.460897, 3.999855], [6.08313, 2.474147, 3.96028], [8.985244, -0.405122, 4.372256], [8.971881, 2.641104, 4.237256], [2.438866, 2.595163, 14.759795], [10.470098, 3.642416, 14.756624], [4.056673, 4.912811, 14.733713], [6.439296, 3.144296, 15.066289], [8.822604, 1.259492, 14.833842], [4.414773, 2.771033, 12.725362], [3.873088, 6.919639, 12.738534], [9.056645, -0.754829, 12.818609], [8.435183, 3.389643, 12.779523], [10.823697, 1.626418, 12.731834], [9.49305, -2.738165, 10.728916], [8.726323, 1.340992, 10.780736], [2.328283, 2.497044, 10.734866], [10.584458, 3.593653, 10.787678], [4.1813, 4.800376, 10.579718], [8.520717, 3.327258, 8.763697], [2.075514, 4.463586, 8.696939], [4.208753, 2.57955, 8.622911], [3.729339, 6.837638, 8.601762], [8.984483, -0.687044, 8.772168], [10.813149, 3.194911, 6.40775], [4.220266, 4.208171, 6.318429], [6.856298, 3.283413, 6.461125], [8.784142, 1.294875, 6.648072], [2.099492, 2.342172, 6.62332], [4.962342, -1.144549, 16.88829], [10.74942, 4.826408, 17.168821], [7.942626, -1.050197, 17.195412], [1.942094, -1.073026, 17.225211], [7.879098, 4.661021, 17.23933], [6.36774, 0.358092, 19.180561], [9.283383, -2.512117, 19.295321], [6.417216, 6.296146, 19.194242], [9.368428, 3.291335, 19.209785], [9.268706, 6.257699, 19.166175], [6.100897, 2.450154, 0.00242], [7.855589, 4.802762, 21.231159], [4.923363, -1.004775, 21.252905], [8.994128, 5.38912, -0.002814], [6.091226, -0.437523, -0.000658], [7.533979, 3.948927, 2.046166], [4.583192, -1.87818, 2.018155], [4.588611, 1.040449, 1.995419], [7.564175, -1.844931, 2.068799], [4.645944, 6.894299, 1.975873], [8.997024, 5.497828, 4.017223], [6.044572, -0.35819, 4.02013], [11.883782, 5.404334, 4.093098], [6.129614, 5.333326, 4.189224], [3.031693, -0.286205, 4.061536], [8.207065, 5.485559, 14.701996], [4.627309, 0.705697, 14.767317], [6.9332, -0.967507, 14.703879], [9.369293, -2.668765, 15.06885], [5.892626, 7.104694, 14.791597], [10.286484, 5.677279, 12.761434], [6.716816, 1.149884, 12.846358], [6.088298, 5.0508, 12.744441], [2.623338, 0.470497, 12.798563], [4.909658, -1.302356, 12.649057], [6.355974, 3.055367, 10.625668], [5.840991, 7.131909, 10.533098], [8.056035, 5.339545, 10.715184], [4.589168, 0.709757, 10.655802], [7.011427, -0.913377, 10.846381], [2.849383, -0.041848, 7.907785], [5.159588, -1.334405, 8.730264], [10.271454, 5.696952, 9.016848], [6.631092, 1.146138, 8.596744], [6.116081, 5.42399, 8.09324], [4.819385, 1.247766, 6.18185], [7.008711, -0.796885, 6.571146], [3.128518, 8.989481, 6.738622], [7.303034, 7.158891, 6.002938], [8.941769, 5.140604, 6.70762], [4.669888, 6.883403, 5.974966]]}, "relaxed_by_dft_angstrom": {"symbols": ["Au", "Au", "Au", "Au", "Au", "Au", "Au", "Au", "Au", "Au", "Au", "Au", "Au", "Au", "Au", "Au", "Au", "Au", "Au", "Au", "Au", "Au", "Au", "Au", "Au", "Au", "Au", "Au", "Au", "Au", "Au", "Au", "Au", "Au", "Au", "Au", "Au", "Au", "Au", "Au", "Au", "Au", "Au", "Au", "Au", "Au", "Au", "Au", "Au", "Au", "Au", "Au", "Au", "Au", "Au", "Au", "Au", "Au", "Au", "Au", "Au", "Au", "Au", "Au", "Au", "Au", "Au", "Au", "Au", "Au", "Au", "Au", "Au", "Au", "Au", "Au", "Au", "Au", "Au", "Au", "Au", "Au", "Au", "Au", "Au", "Au", "Au", "Au", "Au", "Au", "Au", "Au", "Au", "Au", "Au", "Au", "Au", "Au", "Au", "Au", "Os"], "cell": [[8.748961, -2.91632, 0.0], [2.91632, 8.748961, 0.0], [1.749792, -0.583264, 21.268301]], "positions": [[10.802736, 1.795887, 16.887425], [4.898089, 1.911389, 17.180889], [5.025019, 4.798789, 17.227618], [7.789778, 1.853429, 17.228256], [10.747984, -1.135052, 17.259301], [12.191235, 3.291024, 19.186791], [6.377209, 3.306339, 19.291301], [9.316999, 0.460694, 19.204113], [3.517526, 0.401652, 19.1925], [3.438281, 3.353712, 19.181752], [0.251513, -0.423242, -0.009594], [10.757522, -1.002914, 21.263572], [10.764752, 1.875721, 21.287288], [3.138244, 2.488729, -0.002555], [3.151499, 5.401251, -0.013304], [1.664982, 1.109502, 2.074459], [10.435497, 1.053143, 2.160302], [10.448468, 3.945975, 2.04078], [4.626748, 3.96369, 1.986224], [7.607665, 1.009802, 2.095173], [3.194091, 2.535192, 4.108712], [3.250953, 5.450349, 4.000583], [6.079476, 2.473163, 3.977559], [8.986952, -0.432304, 4.367015], [8.978621, 2.612659, 4.209774], [2.444157, 2.570067, 14.74844], [10.495938, 3.662485, 14.7469], [4.053336, 4.881033, 14.731009], [6.423748, 3.161632, 15.077558], [8.818767, 1.281225, 14.803063], [4.422951, 2.778844, 12.722908], [3.860223, 6.902471, 12.749748], [9.069654, -0.747527, 12.816364], [8.425477, 3.384895, 12.790214], [10.820392, 1.624888, 12.713658], [9.477381, -2.74416, 10.737158], [8.727155, 1.341105, 10.775092], [2.343153, 2.472862, 10.728652], [10.561339, 3.611933, 10.781535], [4.180471, 4.804012, 10.586529], [8.510748, 3.331138, 8.755392], [2.062042, 4.46275, 8.719019], [4.239332, 2.619243, 8.612831], [3.709046, 6.841355, 8.609834], [8.989914, -0.681945, 8.771696], [10.803326, 3.182621, 6.403984], [4.239054, 4.201344, 6.308937], [6.884829, 3.284087, 6.456762], [8.788604, 1.296458, 6.632965], [2.104783, 2.355646, 6.630866], [4.962554, -1.15, 16.875978], [10.739622, 4.826246, 17.179722], [7.923459, -1.028694, 17.196335], [1.963776, -1.063359, 17.229461], [7.853094, 4.683177, 17.246668], [6.360398, 0.373263, 19.180687], [9.281609, -2.511134, 19.282901], [6.407902, 6.293663, 19.205831], [9.360368, 3.308496, 19.204216], [9.277051, 6.270165, 19.173717], [6.107487, 2.450577, 0.002939], [7.856942, 4.802033, 21.232581], [4.919022, -1.00692, 21.246386], [9.00621, 5.387772, 0.000304], [6.096715, -0.430658, -0.00017], [7.542947, 3.946608, 2.043661], [4.59831, -1.882, 2.004112], [4.587783, 1.027817, 2.001062], [7.574519, -1.855999, 2.068808], [4.64139, 6.890116, 1.965662], [8.997539, 5.489514, 4.018504], [6.041088, -0.373126, 4.03081], [11.883337, 5.390907, 4.096474], [6.123967, 5.349141, 4.164098], [3.041295, -0.326662, 4.041841], [8.221901, 5.472899, 14.713976], [4.643033, 0.723649, 14.762707], [6.934677, -0.974121, 14.69943], [9.357059, -2.654142, 15.088273], [5.883012, 7.105387, 14.790011], [10.282748, 5.685202, 12.759116], [6.71625, 1.142121, 12.839455], [6.100109, 5.074537, 12.746984], [2.618794, 0.446709, 12.807444], [4.904486, -1.302562, 12.653575], [6.366888, 3.069812, 10.626233], [5.830419, 7.14822, 10.5478], [8.066647, 5.342065, 10.711256], [4.592379, 0.728009, 10.657439], [7.010308, -0.913177, 10.847649], [2.840226, -0.021662, 7.935268], [5.151069, -1.329268, 8.7437], [10.276981, 5.723488, 8.99258], [6.636916, 1.134078, 8.597225], [6.088773, 5.399911, 8.146442], [4.818005, 1.253527, 6.186615], [7.000648, -0.80557, 6.578016], [3.159586, 8.989772, 6.724508], [7.291598, 7.150567, 6.040271], [8.952469, 5.129136, 6.693716], [4.659775, 6.875636, 5.998695]]}}], "run_times": ["r²SCAN equation of state in the DFT code (1 atoms): 14 s on 16 vCPUs (Intel Xeon).", "vibrations with the learned potential PET-OMat (108 atoms): 68 s on 16 vCPUs (Intel Xeon).", "search for sites, and vibrations, with the learned potential PET-OMat, 4 runs (96 to 108 atoms): 97 to 369 s each on 16 vCPUs (AMD EPYC).", "r²SCAN relaxation, 3 runs (96 to 108 atoms): 155 to 301 s each on 16 vCPUs (AMD EPYC, Intel Xeon).", "r²SCAN relaxation, 12 runs (96 to 108 atoms): 173 to 3,237 s each on 60 vCPUs (AMD EPYC, Intel Xeon).", "search for the boundary's structure with the learned potential PET-OMat, 3 runs (96 to 100 atoms): 54 to 71 s each on 16 vCPUs (AMD EPYC, Intel Xeon)."]}